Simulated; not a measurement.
{"material": "Ni₂Ge on AlSb(001)", "family": "semiconductors under one contact", "design": {"semiconductor": "AlSb", "face": "(001)", "contact": "Ni2Ge"}, "name": "Ni₂Ge on AlSb(001)", "semiconductor": "AlSb", "semiconductor_face": "(001)", "contact": "Ni2Ge", "contact_structure": "Co₂Si type", "contact_space_group": "Pnma", "spin": "none, so any magnetic order is left out", "terminating_element": null, "segregated_element": null, "method": "Periodic cells of alternating semiconductor and contact, each with two interfaces and its own orientation of the contact, which takes the strain. The learned potential PET-MAD chose each cell's endings and arrangement. Our DFT code then relaxed all but the semiconductor's middle in r²SCAN (PAW, 480 eV). A barrier joins r²SCAN's Fermi level to the bulk's HSE06 band edges through the electrostatic potential in that middle, with spin–orbit coupling in the valence edge. It and the interface energy are means of the cell's two interfaces. The interface energy is against the bulk semiconductor and the strained contact, whose strain energy is the learned potential's, at the chemical potentials given, which are in the middle of any range that is left free, and against the pure element for any added atoms. That with no reservoir has each cell at the potentials that favour it least, of those that the two crystals allow. A relaxation has settled once its forces are under 0.12 eV/Å and the next step promises under 0.03 eV, or once they are under 0.35 eV/Å and two steps have gained under 0.03 eV.", "check_against_measurements": {"summary": "The calculated electron barriers were compared with 84 published values, for cleanly laid metals and a few silicides on 16 semiconductors, and their difference between two semiconductors under one contact was 0.42 eV off (root mean square), or 0.38 eV without two partly finished cases. Diamond, SiC, GaN and ZnO were then set aside, as their barriers had been 0.6 to 1.2 eV off in separate checks of changing the contact, and on the other eleven it was 0.30 eV off, against 0.58 eV for predicting none, with barriers that were 0.16 eV too low on average, and nearly 0.4 eV on ZnS, ZnTe and CdTe. The difference between two contacts on one III–V crystal was worse than predicting none, and so was that between two nitrides or other such compounds on Si or Ge. On Ge, counting a later comparison, six of the seven contacts that were calculated under 0.35 eV measure 0.49 to 0.60. The ordered alloys, InAs, GaSb, AlSb, AlP, BP, BAs, BeTe, CdSe, the polar faces of CdS, compound contacts on any of these but Si and Ge, hole barriers, interface energies and the effect of changing the face are unchecked.", "properties": {"electron barrier": {"bar": "missed, with an error in a change of 0.42 eV, against a bar of 0.40 and 1.50 for predicting no change, once two partly finished cases are counted", "least_change_taken_as_resolved": "0.45 eV"}}, "failed": {"a barrier's change between two contacts on one III–V crystal": "an error in a change of 0.22 eV, against a bar of 0.40 and 0.17 for predicting no change", "a barrier's change between two nitrides or other such compounds on Si or Ge": "an error in a change of 0.36 eV, against a bar of 0.40 and 0.26 for predicting no change"}}, "notes": ["every interface is clean and at 0 K; the search lets the outer 3 to 4 Å of each crystal mix, which for a reactive metal can take up most or all of the contact, as that may be only 11 Å thick", "the search is short and can miss the lowest arrangement, and the barriers have no image lowering or band bending", "the k-mesh is shifted to leave out the zone's centre, so states at a band's very edge aren't sampled; a negative barrier means that the Fermi level lies in the band, and its size is rough", "VASP supplied the band edges' small steps from the k-mesh to the true extrema, and the spin–orbit shift"], "caution": "Some of these results are doubtful; see the notes after them.", "electron_barrier_eV": 0.93, "hole_barrier_eV": 0.65, "hse06_band_gap_eV": 1.57, "interface_energy_J_per_m2": 0.83, "interface_energy_with_no_reservoir_J_per_m2": 1.1, "values_are": "means over the cells", "cells_without_a_result": 0, "barrier_standard_error_eV": 0.07, "barrier_standard_error_is": "from the 0.14 eV by which such a contact's cells usually scatter", "chemical_potentials_against_the_elements_eV": {"Al": -0.27, "Sb": -0.27, "Ni": -0.19, "Ge": -0.39}, "cells": [{"contact_face": "(001)", "contact_strains_percent": [2.6, -3.6], "area_angstrom2": 114.6, "formula": "Al55Ge48Ni109Sb48", "electron_barrier_eV": 0.94, "hole_barrier_eV": 0.63, "interface_energy_J_per_m2": 0.78, "rough_electron_barriers_at_the_semiconductors_upper_and_lower_faces_from_the_field_in_its_middle_eV": [1.03, 0.85], "k_mesh": [4, 2, 1], "largest_force_eV_per_angstrom": 0.066, "relaxation_settled": true, "thickest_mixed_layer_angstrom": 2.4, "contact_atoms": 157, "contact_atoms_over_3.6_angstrom_from_the_semiconductors": 106, "structure_from_the_learned_potential": {"lattice_angstrom": [[4.37, 4.37, 0.0], [-13.11, 13.11, 0.0], [0.056, -3.748, 40.784]], "species": ["Ge", "Ge", "Ge", "Ge", "Ge", "Ge", "Ni", "Ni", "Ni", "Ni", "Ni", "Ni", "Ni", "Ni", "Ni", "Ni", "Ni", "Ni", "Ge", "Ge", "Ge", "Ge", "Ge", "Ge", "Ni", "Ni", "Ni", "Ni", "Ni", "Ni", "Ni", "Ni", "Al", "Ni", "Ni", "Al", "Al", "Al", "Al", "Ni", "Al", "Sb", "Sb", "Sb", "Sb", "Sb", "Sb", "Ni", "Al", "Al", "Al", "Al", "Al", "Al", "Sb", "Sb", "Sb", "Sb", "Sb", "Sb", "Al", "Al", "Al", "Al", "Al", "Al", "Sb", "Sb", "Sb", "Sb", "Sb", "Sb", "Al", "Al", "Al", "Al", "Al", "Al", "Sb", "Sb", "Sb", "Sb", "Sb", "Sb", "Al", "Al", "Al", "Al", "Al", "Al", "Sb", "Sb", "Sb", "Sb", "Sb", "Sb", "Al", "Al", "Al", "Al", "Al", "Al", "Sb", "Sb", "Sb", "Sb", "Sb", "Sb", "Al", "Al", "Al", "Al", "Al", "Al", "Sb", "Sb", "Sb", "Sb", "Sb", "Sb", "Al", "Al", "Al", "Al", "Al", "Al", "Sb", "Sb", "Sb", "Sb", "Sb", "Sb", "Al", "Ni", "Al", "Al", "Al", "Al", "Al", "Al", "Ni", "Ni", "Ni", "Ni", "Ni", "Ni", "Ni", "Ni", "Ni", "Ni", "Ni", "Ni", "Ge", "Ge", "Ge", "Ge", "Ge", "Ge", "Ni", "Ni", "Ni", "Ni", "Ni", "Ni", "Ni", "Ni", "Ni", "Ni", "Ni", "Ni", "Ge", "Ge", "Ge", "Ge", "Ge", "Ge", "Ni", "Ni", "Ni", "Ni", "Ni", "Ni", "Ni", "Ni", "Ni", "Ni", "Ni", "Ni", "Ge", "Ge", "Ge", "Ge", "Ge", "Ge", "Ni", "Ni", "Ni", "Ni", "Ni", "Ni", "Ni", "Ni", "Ni", "Ni", "Ni", "Ni", "Ge", "Ge", "Ge", "Ge", "Ge", "Ge", "Ni", "Ni", "Ni", "Ni", "Ni", "Ni", "Ni", "Ni", "Ni", "Ni", "Ni", "Ni", "Ge", "Ge", "Ge", "Ge", "Ge", "Ge", "Ni", "Ni", "Ni", "Ni", "Ni", "Ni", "Ni", "Ni", "Ni", "Ni", "Ni", "Ni", "Ge", "Ge", "Ge", "Ge", "Ge", "Ge", "Ni", "Ni", "Ni", "Ni", "Ni", "Ni", "Ni", "Ni", "Ni", "Ni", "Ni", "Ni"], "cartesian_positions_angstrom": [[2.456, 5.986, -14.791], [-11.317, 14.04, -14.75], [-4.009, 12.65, -14.755], [-4.943, 7.342, -14.776], [-1.264, 6.628, -14.772], [-7.596, 13.25, -14.678], [-0.943, 8.964, -14.532], [-4.55, 9.656, -14.458], [-1.67, 3.992, -14.479], [2.054, 3.295, -14.434], [-7.353, 15.622, -14.372], [-7.975, 10.604, -14.231], [-9.36, 14.225, -13.518], [0.028, 1.864, -13.563], [0.685, 6.864, -13.572], [-3.044, 7.455, -13.497], [-6.499, 8.528, -13.375], [-5.673, 13.565, -13.328], [-2.693, 9.801, -13.202], [-9.781, 11.674, -13.054], [0.3, 4.196, -13.126], [-3.427, 4.859, -13.118], [-9.105, 16.59, -13.072], [-5.843, 10.941, -13.009], [2.354, 5.162, -12.458], [-5.132, 6.44, -12.437], [-11.484, 13.296, -12.387], [-7.66, 12.429, -12.282], [-1.337, 5.761, -12.381], [-1.034, 8.202, -12.135], [-1.667, 3.236, -12.102], [1.994, 2.625, -11.993], [-8.175, 9.792, -11.938], [-7.418, 15.133, -11.919], [-4.924, 8.717, -11.375], [-9.474, 14.096, -11.195], [-7.006, 7.45, -11.204], [-0.06, 1.606, -11.208], [0.699, 6.638, -11.219], [-5.089, 12.252, -11.114], [-3.025, 7.066, -11.137], [-6.882, 13.589, -10.02], [2.096, 4.201, -10.047], [-2.054, 4.594, -10.018], [-11.302, 12.411, -9.974], [-1.746, 9.351, -10.016], [-6.373, 10.202, -9.861], [-3.916, 10.629, -9.557], [-4.268, 8.348, -9.029], [-8.547, 8.594, -8.851], [-8.989, 13.011, -8.449], [4.168, 4.329, -8.383], [0.015, 4.417, -8.422], [-4.163, 4.445, -8.339], [-8.763, 10.768, -7.03], [-8.807, 15.222, -6.912], [-4.342, 6.665, -6.936], [-4.312, 10.853, -7.016], [-0.006, 2.186, -6.947], [0.019, 6.582, -6.918], [-2.185, 10.925, -5.408], [-6.555, 10.925, -5.408], [2.185, 6.555, -5.408], [-2.185, 6.555, -5.408], [-6.555, 15.295, -5.408], [2.185, 2.185, -5.408], [-6.555, 8.74, -3.863], [-6.555, 13.11, -3.863], [-2.185, 4.37, -3.863], [-2.185, 8.74, -3.863], [-10.925, 13.11, -3.863], [2.185, 4.37, -3.863], [0.0, 8.74, -2.318], [-4.37, 8.74, -2.318], [-8.74, 17.48, -2.318], [0.0, 4.37, -2.318], [-4.37, 13.11, -2.318], [-8.74, 13.11, -2.318], [-4.37, 6.555, -0.772], [-4.37, 10.925, -0.772], [0.0, 2.185, -0.772], [0.0, 6.555, -0.772], [-8.74, 10.925, -0.772], [-8.74, 15.295, -0.772], [2.185, 6.555, 0.772], [-2.185, 6.555, 0.772], [-6.555, 15.295, 0.772], [2.185, 2.185, 0.772], [-2.185, 10.925, 0.772], [-6.555, 10.925, 0.772], [-2.185, 4.37, 2.318], [-2.185, 8.74, 2.318], [-10.925, 13.11, 2.318], [2.185, 4.37, 2.318], [-6.555, 8.74, 2.318], [-6.555, 13.11, 2.318], [-8.74, 17.48, 3.863], [0.0, 4.37, 3.863], [-4.37, 13.11, 3.863], [-8.74, 13.11, 3.863], [0.0, 8.74, 3.863], [-4.37, 8.74, 3.863], [0.0, 2.185, 5.408], [0.0, 6.555, 5.408], [-8.74, 10.925, 5.408], [-8.74, 15.295, 5.408], [-4.37, 6.555, 5.408], [-4.37, 10.925, 5.408], [-6.567, 15.364, 7.042], [2.198, 2.162, 7.044], [-2.184, 10.932, 6.868], [-6.565, 10.973, 6.937], [2.178, 6.513, 6.935], [-2.178, 6.518, 6.884], [-2.126, 8.731, 8.329], [-6.553, 8.726, 8.381], [-2.161, 4.356, 8.409], [-6.623, 13.109, 8.571], [2.202, 4.406, 8.586], [-10.942, 13.139, 8.754], [-4.309, 8.585, 9.771], [-4.355, 4.386, 9.878], [-4.336, 12.887, 9.928], [-0.062, 4.328, 10.053], [-8.691, 13.124, 10.368], [-0.095, 0.283, 10.356], [-4.108, 10.632, 11.416], [-0.207, 6.65, 11.418], [-4.381, 6.538, 11.442], [-8.16, 10.282, 11.895], [-6.894, 15.013, 11.996], [2.608, 2.798, 12.018], [-0.369, 2.775, 12.081], [-5.915, 9.825, 12.931], [-9.052, 12.88, 13.022], [0.367, 0.329, 13.04], [-6.453, 7.254, 12.985], [-5.565, 12.268, 13.146], [1.354, 5.309, 13.121], [-2.382, 6.097, 13.112], [-4.221, 7.827, 13.853], [-0.4, 7.032, 13.95], [-10.676, 14.431, 14.048], [-7.903, 8.817, 14.068], [-7.126, 13.794, 14.146], [-11.078, 11.99, 14.196], [-1.1, 1.985, 14.134], [-3.89, 10.553, 14.314], [-7.474, 11.309, 14.408], [-0.757, 4.574, 14.369], [2.842, 3.88, 14.437], [-4.447, 5.369, 14.365], [-2.175, 8.796, 14.602], [-2.846, 3.684, 14.834], [-8.684, 15.371, 15.133], [-9.513, 10.396, 15.174], [0.8, 2.939, 15.149], [-5.844, 9.465, 15.201], [-9.076, 12.949, 15.503], [-6.144, 7.068, 15.362], [0.519, 0.509, 15.504], [-2.447, 6.532, 15.417], [-5.417, 12.391, 15.54], [1.218, 5.728, 15.489], [-3.989, 8.54, 16.262], [-0.479, 7.938, 16.268], [-10.622, 15.091, 16.472], [-1.226, 2.871, 16.438], [-7.798, 9.374, 16.502], [-7.045, 14.386, 16.551], [-3.674, 11.335, 16.66], [-4.397, 6.21, 16.637], [-7.332, 12.038, 16.791], [-0.753, 5.552, 16.675], [2.935, 4.855, 16.752], [-10.937, 12.766, 16.841], [0.877, 3.883, 17.488], [-8.625, 16.241, 17.551], [-2.807, 4.611, 17.43], [-5.68, 10.399, 17.479], [-2.068, 9.683, 17.434], [-9.366, 11.136, 17.602], [0.493, 1.332, 18.048], [-8.977, 13.675, 18.106], [1.19, 6.452, 18.001], [-6.07, 7.856, 17.911], [-2.425, 7.15, 17.936], [-5.345, 12.951, 18.084], [-10.574, 15.381, 18.804], [-6.93, 14.62, 18.875], [-1.124, 2.998, 18.767], [-4.031, 8.804, 18.663], [-0.409, 8.13, 18.66], [-7.646, 9.491, 18.826], [-11.019, 12.6, 19.188], [-7.357, 11.84, 19.16], [2.804, 4.626, 19.103], [-4.488, 6.108, 19.022], [-0.852, 5.346, 19.038], [-3.727, 11.148, 19.057], [0.81, 3.25, 20.032], [-8.646, 15.616, 20.091], [-2.86, 3.99, 19.984], [-5.688, 9.796, 20.042], [-2.108, 9.106, 19.979], [-9.337, 10.489, 20.115], [0.361, 0.484, 20.383], [-9.062, 12.84, 20.426], [1.071, 5.598, 20.33], [-6.169, 7.073, 20.339], [-2.557, 6.33, 20.295], [-5.401, 12.133, 20.417], [-10.69, 14.51, 21.128], [-7.014, 13.782, 21.186], [-1.253, 2.154, 21.09], [-4.128, 8.007, 21.079], [-0.53, 7.281, 21.043], [-7.73, 8.72, 21.178], [-11.027, 11.955, 21.698], [-7.374, 11.264, 21.71], [2.757, 3.965, 21.642], [-4.521, 5.463, 21.584], [-0.892, 4.698, 21.577], [-3.732, 10.55, 21.643], [0.706, 3.011, 22.375], [-8.724, 15.408, 22.424], [-2.953, 3.781, 22.349], [-5.765, 9.635, 22.428], [-2.159, 8.859, 22.351], [-9.405, 10.301, 22.468], [0.448, 0.665, 22.727], [-8.974, 13.061, 22.774], [1.136, 5.807, 22.68], [-6.091, 7.29, 22.72], [-2.481, 6.517, 22.658], [-5.3, 12.315, 22.788], [-10.683, 15.16, 23.643], [-6.995, 14.448, 23.691], [-1.253, 2.797, 23.628], [-4.072, 8.623, 23.654], [-0.506, 7.798, 23.635], [-7.674, 9.34, 23.733], [-10.931, 12.819, 24.011], [-7.241, 12.103, 24.065], [2.846, 4.807, 23.957], [-4.397, 6.268, 23.957], [-0.821, 5.451, 23.926], [-3.589, 11.364, 24.099], [0.811, 3.83, 24.702], [-8.636, 16.273, 24.72], [-2.881, 4.536, 24.741], [-5.624, 10.43, 24.848], [-2.016, 9.653, 24.734], [-9.301, 11.174, 24.775], [0.456, 1.302, 25.234], [-8.937, 13.704, 25.298], [1.134, 6.356, 25.21], [-5.941, 7.845, 25.32], [-2.53, 7.106, 25.261], [-5.247, 12.978, 25.325]]}, "structure_relaxed_in_r2scan": {"lattice_angstrom": [[4.37, 4.37, 0.0], [-13.11, 13.11, 0.0], [0.054, -3.717, 40.778]], "species": ["Ge", "Ge", "Ge", "Ge", "Ge", "Ge", "Ni", "Ni", "Ni", "Ni", "Ni", "Ni", "Ni", "Ni", "Ni", "Ni", "Ni", "Ni", "Ge", "Ge", "Ge", "Ge", "Ge", "Ge", "Ni", "Ni", "Ni", "Ni", "Ni", "Ni", "Ni", "Ni", "Al", "Ni", "Ni", "Al", "Al", "Al", "Al", "Ni", "Al", "Sb", "Sb", "Sb", "Sb", "Sb", "Sb", "Ni", "Al", "Al", "Al", "Al", "Al", "Al", "Sb", "Sb", "Sb", "Sb", "Sb", "Sb", "Al", "Al", "Al", "Al", "Al", "Al", "Sb", "Sb", "Sb", "Sb", "Sb", "Sb", "Al", "Al", "Al", "Al", "Al", "Al", "Sb", "Sb", "Sb", "Sb", "Sb", "Sb", "Al", "Al", "Al", "Al", "Al", "Al", "Sb", "Sb", "Sb", "Sb", "Sb", "Sb", "Al", "Al", "Al", "Al", "Al", "Al", "Sb", "Sb", "Sb", "Sb", "Sb", "Sb", "Al", "Al", "Al", "Al", "Al", "Al", "Sb", "Sb", "Sb", "Sb", "Sb", "Sb", "Al", "Al", "Al", "Al", "Al", "Al", "Sb", "Sb", "Sb", "Sb", "Sb", "Sb", "Al", "Ni", "Al", "Al", "Al", "Al", "Al", "Al", "Ni", "Ni", "Ni", "Ni", "Ni", "Ni", "Ni", "Ni", "Ni", "Ni", "Ni", "Ni", "Ge", "Ge", "Ge", "Ge", "Ge", "Ge", "Ni", "Ni", "Ni", "Ni", "Ni", "Ni", "Ni", "Ni", "Ni", "Ni", "Ni", "Ni", "Ge", "Ge", "Ge", "Ge", "Ge", "Ge", "Ni", "Ni", "Ni", "Ni", "Ni", "Ni", "Ni", "Ni", "Ni", "Ni", "Ni", "Ni", "Ge", "Ge", "Ge", "Ge", "Ge", "Ge", "Ni", "Ni", "Ni", "Ni", "Ni", "Ni", "Ni", "Ni", "Ni", "Ni", "Ni", "Ni", "Ge", "Ge", "Ge", "Ge", "Ge", "Ge", "Ni", "Ni", "Ni", "Ni", "Ni", "Ni", "Ni", "Ni", "Ni", "Ni", "Ni", "Ni", "Ge", "Ge", "Ge", "Ge", "Ge", "Ge", "Ni", "Ni", "Ni", "Ni", "Ni", "Ni", "Ni", "Ni", "Ni", "Ni", "Ni", "Ni", "Ge", "Ge", "Ge", "Ge", "Ge", "Ge", "Ni", "Ni", "Ni", "Ni", "Ni", "Ni", "Ni", "Ni", "Ni", "Ni", "Ni", "Ni"], "cartesian_positions_angstrom": [[2.462, 5.969, -14.806], [-11.318, 14.024, -14.759], [-4.004, 12.638, -14.76], [-4.938, 7.324, -14.767], [-1.257, 6.633, -14.754], [-7.591, 13.26, -14.7], [-0.95, 8.975, -14.515], [-4.555, 9.644, -14.44], [-1.664, 3.967, -14.463], [2.038, 3.276, -14.421], [-7.344, 15.618, -14.361], [-7.979, 10.585, -14.224], [-9.371, 14.203, -13.518], [0.024, 1.861, -13.555], [0.715, 6.855, -13.573], [-3.042, 7.454, -13.482], [-6.521, 8.528, -13.366], [-5.672, 13.538, -13.327], [-2.702, 9.799, -13.164], [-9.781, 11.663, -13.053], [0.292, 4.205, -13.128], [-3.423, 4.864, -13.116], [-9.118, 16.575, -13.088], [-5.846, 10.943, -12.997], [2.362, 5.16, -12.439], [-5.137, 6.447, -12.422], [-11.503, 13.29, -12.39], [-7.66, 12.447, -12.31], [-1.335, 5.772, -12.386], [-1.002, 8.196, -12.128], [-1.671, 3.247, -12.06], [1.99, 2.619, -11.968], [-8.181, 9.794, -11.922], [-7.43, 15.114, -11.906], [-4.89, 8.778, -11.431], [-9.492, 14.1, -11.187], [-6.973, 7.47, -11.169], [-0.065, 1.631, -11.189], [0.69, 6.618, -11.212], [-5.071, 12.254, -11.078], [-3.017, 7.078, -11.121], [-6.896, 13.558, -10.022], [2.08, 4.177, -10.051], [-2.08, 4.612, -10.008], [-11.299, 12.343, -9.985], [-1.713, 9.362, -10.026], [-6.354, 10.206, -9.872], [-3.891, 10.627, -9.542], [-4.239, 8.348, -9.065], [-8.499, 8.59, -8.852], [-8.999, 12.996, -8.453], [4.167, 4.339, -8.409], [-0.001, 4.439, -8.428], [-4.162, 4.462, -8.314], [-8.77, 10.744, -7.025], [-8.815, 15.227, -6.925], [-4.34, 6.695, -6.93], [-4.301, 10.877, -6.998], [-0.005, 2.195, -6.955], [0.016, 6.592, -6.905], [-2.185, 10.925, -5.408], [-6.555, 10.925, -5.408], [2.185, 6.555, -5.408], [-2.185, 6.555, -5.408], [-6.555, 15.295, -5.408], [2.185, 2.185, -5.408], [-6.555, 8.74, -3.863], [-6.555, 13.11, -3.863], [-2.185, 4.37, -3.863], [-2.185, 8.74, -3.863], [-10.925, 13.11, -3.863], [2.185, 4.37, -3.863], [0.0, 8.74, -2.318], [-4.37, 8.74, -2.318], [-8.74, 17.48, -2.318], [0.0, 4.37, -2.318], [-4.37, 13.11, -2.318], [-8.74, 13.11, -2.318], [-4.37, 6.555, -0.772], [-4.37, 10.925, -0.772], [0.0, 2.185, -0.772], [0.0, 6.555, -0.772], [-8.74, 10.925, -0.772], [-8.74, 15.295, -0.772], [2.185, 6.555, 0.772], [-2.185, 6.555, 0.772], [-6.555, 15.295, 0.772], [2.185, 2.185, 0.772], [-2.185, 10.925, 0.772], [-6.555, 10.925, 0.772], [-2.185, 4.37, 2.318], [-2.185, 8.74, 2.318], [-10.925, 13.11, 2.318], [2.185, 4.37, 2.318], [-6.555, 8.74, 2.318], [-6.555, 13.11, 2.318], [-8.74, 17.48, 3.863], [0.0, 4.37, 3.863], [-4.37, 13.11, 3.863], [-8.74, 13.11, 3.863], [0.0, 8.74, 3.863], [-4.37, 8.74, 3.863], [0.0, 2.185, 5.408], [0.0, 6.555, 5.408], [-8.74, 10.925, 5.408], [-8.74, 15.295, 5.408], [-4.37, 6.555, 5.408], [-4.37, 10.925, 5.408], [-6.564, 15.351, 7.039], [2.198, 2.177, 7.042], [-2.181, 10.928, 6.869], [-6.563, 10.966, 6.937], [2.171, 6.51, 6.935], [-2.178, 6.531, 6.879], [-2.129, 8.734, 8.331], [-6.544, 8.719, 8.373], [-2.205, 4.365, 8.38], [-6.622, 13.103, 8.568], [2.179, 4.409, 8.594], [-10.963, 13.14, 8.739], [-4.307, 8.602, 9.785], [-4.368, 4.374, 9.902], [-4.323, 12.896, 9.919], [-0.122, 4.281, 10.015], [-8.71, 13.224, 10.356], [-0.101, 0.384, 10.344], [-4.092, 10.657, 11.404], [-0.247, 6.605, 11.41], [-4.365, 6.55, 11.447], [-8.15, 10.264, 11.909], [-6.873, 14.98, 12.009], [2.56, 2.831, 12.047], [-0.336, 2.742, 12.062], [-5.916, 9.884, 12.923], [-9.032, 12.868, 13.004], [0.351, 0.342, 13.033], [-6.436, 7.283, 12.98], [-5.596, 12.278, 13.176], [1.362, 5.3, 13.122], [-2.381, 6.059, 13.126], [-4.2, 7.81, 13.874], [-0.399, 7.045, 13.938], [-10.659, 14.444, 14.046], [-7.906, 8.826, 14.053], [-7.143, 13.809, 14.162], [-11.077, 12.012, 14.138], [-1.109, 1.996, 14.132], [-3.891, 10.588, 14.314], [-7.464, 11.31, 14.48], [-0.763, 4.587, 14.4], [2.836, 3.894, 14.488], [-4.436, 5.368, 14.395], [-2.173, 8.815, 14.651], [-2.85, 3.675, 14.844], [-8.669, 15.393, 15.141], [-9.531, 10.42, 15.178], [0.798, 2.924, 15.139], [-5.832, 9.468, 15.183], [-9.091, 12.953, 15.509], [-6.136, 7.069, 15.365], [0.537, 0.487, 15.503], [-2.437, 6.535, 15.43], [-5.408, 12.412, 15.56], [1.208, 5.718, 15.494], [-4.011, 8.532, 16.275], [-0.47, 7.927, 16.272], [-10.619, 15.095, 16.469], [-1.227, 2.875, 16.438], [-7.792, 9.393, 16.478], [-7.047, 14.378, 16.564], [-3.657, 11.362, 16.676], [-4.39, 6.209, 16.653], [-7.328, 12.05, 16.81], [-0.753, 5.555, 16.702], [2.946, 4.876, 16.762], [-10.932, 12.787, 16.87], [0.888, 3.878, 17.46], [-8.619, 16.24, 17.531], [-2.804, 4.613, 17.411], [-5.664, 10.411, 17.445], [-2.07, 9.682, 17.401], [-9.368, 11.153, 17.587], [0.491, 1.328, 18.09], [-8.975, 13.677, 18.159], [1.182, 6.444, 18.04], [-6.062, 7.86, 17.962], [-2.429, 7.142, 17.993], [-5.334, 12.952, 18.125], [-10.571, 15.391, 18.792], [-6.92, 14.635, 18.868], [-1.122, 3.002, 18.756], [-4.022, 8.824, 18.656], [-0.407, 8.139, 18.644], [-7.639, 9.518, 18.795], [-11.025, 12.605, 19.206], [-7.356, 11.85, 19.177], [2.8, 4.62, 19.105], [-4.498, 6.102, 19.038], [-0.85, 5.329, 19.061], [-3.717, 11.152, 19.074], [0.804, 3.225, 20.037], [-8.65, 15.596, 20.097], [-2.869, 3.961, 19.984], [-5.693, 9.776, 20.032], [-2.108, 9.072, 19.98], [-9.332, 10.482, 20.116], [0.344, 0.46, 20.396], [-9.072, 12.825, 20.44], [1.065, 5.566, 20.345], [-6.179, 7.033, 20.36], [-2.568, 6.293, 20.312], [-5.405, 12.101, 20.424], [-10.701, 14.495, 21.093], [-7.011, 13.761, 21.143], [-1.258, 2.133, 21.052], [-4.134, 7.98, 21.034], [-0.536, 7.255, 21.007], [-7.734, 8.699, 21.125], [-11.026, 11.937, 21.741], [-7.377, 11.244, 21.759], [2.747, 3.948, 21.686], [-4.524, 5.437, 21.637], [-0.897, 4.675, 21.631], [-3.737, 10.526, 21.698], [0.693, 2.978, 22.375], [-8.734, 15.392, 22.419], [-2.96, 3.751, 22.344], [-5.774, 9.606, 22.413], [-2.168, 8.828, 22.339], [-9.413, 10.274, 22.456], [0.447, 0.629, 22.737], [-8.975, 13.047, 22.776], [1.131, 5.786, 22.691], [-6.093, 7.273, 22.727], [-2.482, 6.498, 22.671], [-5.302, 12.3, 22.787], [-10.684, 15.159, 23.632], [-6.994, 14.459, 23.682], [-1.257, 2.811, 23.63], [-4.072, 8.631, 23.643], [-0.503, 7.808, 23.63], [-7.672, 9.343, 23.716], [-10.923, 12.828, 24.029], [-7.235, 12.125, 24.075], [2.848, 4.825, 23.976], [-4.396, 6.284, 23.976], [-0.816, 5.473, 23.949], [-3.582, 11.384, 24.11], [0.811, 3.84, 24.677], [-8.635, 16.275, 24.695], [-2.884, 4.55, 24.713], [-5.619, 10.432, 24.802], [-2.02, 9.646, 24.694], [-9.291, 11.171, 24.731], [0.448, 1.328, 25.251], [-8.941, 13.714, 25.326], [1.144, 6.377, 25.238], [-5.939, 7.857, 25.35], [-2.533, 7.118, 25.286], [-5.238, 12.985, 25.352]]}}, {"contact_face": "(010)", "contact_strains_percent": [5.1, -0.8], "area_angstrom2": 114.6, "formula": "Al54Ge42Ni92Sb48", "electron_barrier_eV": 0.87, "hole_barrier_eV": 0.7, "interface_energy_J_per_m2": 0.94, "rough_electron_barriers_at_the_semiconductors_upper_and_lower_faces_from_the_field_in_its_middle_eV": [0.98, 0.77], "k_mesh": [4, 2, 1], "largest_force_eV_per_angstrom": 0.073, "relaxation_settled": true, "thickest_mixed_layer_angstrom": 1.5, "contact_atoms": 134, "contact_atoms_over_3.6_angstrom_from_the_semiconductors": 80, "structure_from_the_learned_potential": {"lattice_angstrom": [[8.74, 0.0, 0.0], [0.0, 13.11, 0.0], [2.533, -4.514, 39.201]], "species": ["Ge", "Ni", "Ni", "Ge", "Ni", "Ni", "Ni", "Ni", "Ge", "Ni", "Ge", "Ni", "Ni", "Ni", "Ni", "Ge", "Ni", "Ge", "Ni", "Ni", "Ge", "Ni", "Ni", "Al", "Ge", "Ni", "Ni", "Al", "Ni", "Al", "Al", "Al", "Al", "Ni", "Sb", "Sb", "Sb", "Sb", "Sb", "Sb", "Al", "Al", "Al", "Al", "Al", "Al", "Sb", "Sb", "Sb", "Sb", "Sb", "Sb", "Al", "Al", "Al", "Al", "Al", "Al", "Sb", "Sb", "Sb", "Sb", "Sb", "Sb", "Al", "Al", "Al", "Al", "Al", "Al", "Sb", "Sb", "Sb", "Sb", "Sb", "Sb", "Al", "Al", "Al", "Al", "Al", "Al", "Sb", "Sb", "Sb", "Sb", "Sb", "Sb", "Al", "Al", "Al", "Al", "Al", "Al", "Sb", "Sb", "Sb", "Sb", "Sb", "Sb", "Al", "Al", "Al", "Al", "Al", "Al", "Sb", "Sb", "Sb", "Sb", "Sb", "Sb", "Al", "Al", "Al", "Al", "Al", "Al", "Sb", "Sb", "Sb", "Sb", "Sb", "Sb", "Al", "Al", "Al", "Al", "Ni", "Ni", "Ni", "Ni", "Ni", "Al", "Ge", "Ni", "Al", "Ni", "Ni", "Ge", "Ni", "Ge", "Ge", "Ni", "Ni", "Ni", "Ge", "Ge", "Ge", "Ge", "Ni", "Ni", "Ni", "Ni", "Ni", "Ni", "Ni", "Ni", "Ge", "Ge", "Ni", "Ni", "Ni", "Ni", "Ni", "Ni", "Ni", "Ni", "Ni", "Ni", "Ni", "Ni", "Ni", "Ge", "Ge", "Ge", "Ge", "Ge", "Ge", "Ni", "Ni", "Ni", "Ni", "Ni", "Ni", "Ge", "Ge", "Ge", "Ge", "Ge", "Ge", "Ni", "Ni", "Ni", "Ni", "Ni", "Ni", "Ni", "Ni", "Ni", "Ni", "Ni", "Ni", "Ni", "Ni", "Ni", "Ni", "Ni", "Ni", "Ge", "Ge", "Ge", "Ge", "Ge", "Ge", "Ni", "Ni", "Ni", "Ni", "Ni", "Ni", "Ge", "Ge", "Ge", "Ge", "Ge", "Ge", "Ni", "Ni", "Ni", "Ni", "Ni", "Ni", "Ni", "Ni", "Ni"], "cartesian_positions_angstrom": [[3.864, 8.231, -14.112], [2.47, 6.333, -14.018], [2.687, 10.295, -14.026], [6.574, 0.314, -14.053], [2.206, 2.493, -13.985], [7.906, 7.178, -13.978], [3.415, 0.265, -14.02], [6.134, 9.054, -14.003], [0.878, 12.569, -13.969], [5.096, 11.414, -13.988], [6.784, 3.901, -13.919], [0.424, 4.485, -13.839], [5.388, 5.992, -13.902], [7.772, 11.112, -13.912], [5.074, 2.284, -13.826], [3.664, 4.342, -13.772], [8.486, 1.758, -13.782], [0.435, 9.289, -13.712], [2.127, 8.312, -12.426], [7.335, 5.497, -12.27], [0.784, 6.425, -12.313], [1.729, 0.616, -12.192], [5.176, 0.243, -12.21], [3.454, 11.669, -12.219], [6.206, 7.486, -12.167], [7.925, 13.001, -12.148], [1.15, 11.046, -12.066], [0.856, 2.791, -11.97], [4.459, 9.285, -12.081], [3.574, 2.068, -11.959], [3.707, 6.519, -11.911], [6.385, 10.966, -11.972], [6.693, 2.072, -11.852], [0.398, 4.725, -10.805], [2.836, 4.378, -10.368], [2.127, 9.33, -10.2], [6.727, 4.184, -10.193], [1.863, 12.718, -9.992], [6.532, 9.052, -10.042], [6.38, 12.986, -9.997], [4.3, 8.867, -8.589], [0.04, 8.742, -8.556], [4.163, 13.05, -8.504], [0.219, 4.313, -8.54], [8.529, 13.05, -8.398], [4.628, 4.393, -8.434], [4.372, 2.165, -6.982], [4.379, 6.639, -7.017], [4.358, 10.934, -6.915], [0.023, 2.175, -6.963], [0.027, 6.529, -7.02], [-0.032, 10.857, -6.918], [6.555, 10.925, -5.408], [6.555, 2.185, -5.408], [6.555, 6.555, -5.408], [2.185, 10.925, -5.408], [2.185, 2.185, -5.408], [2.185, 6.555, -5.408], [6.555, 0.0, -3.863], [6.555, 4.37, -3.863], [6.555, 8.74, -3.863], [2.185, 0.0, -3.863], [2.185, 4.37, -3.863], [2.185, 8.74, -3.863], [0.0, 8.74, -2.318], [0.0, 13.11, -2.318], [0.0, 4.37, -2.318], [4.37, 8.74, -2.318], [4.37, 13.11, -2.318], [4.37, 4.37, -2.318], [0.0, 10.925, -0.772], [0.0, 2.185, -0.772], [0.0, 6.555, -0.772], [4.37, 10.925, -0.772], [4.37, 2.185, -0.772], [4.37, 6.555, -0.772], [2.185, 6.555, 0.772], [2.185, 10.925, 0.772], [2.185, 2.185, 0.772], [6.555, 6.555, 0.772], [6.555, 10.925, 0.772], [6.555, 2.185, 0.772], [2.185, 8.74, 2.318], [2.185, 0.0, 2.318], [2.185, 4.37, 2.318], [6.555, 8.74, 2.318], [6.555, 0.0, 2.318], [6.555, 4.37, 2.318], [4.37, 4.37, 3.863], [4.37, 8.74, 3.863], [4.37, 13.11, 3.863], [0.0, 4.37, 3.863], [0.0, 8.74, 3.863], [0.0, 13.11, 3.863], [4.37, 6.555, 5.408], [4.37, 10.925, 5.408], [4.37, 2.185, 5.408], [0.0, 6.555, 5.408], [0.0, 10.925, 5.408], [0.0, 2.185, 5.408], [6.564, 2.268, 6.933], [6.567, 6.562, 6.943], [6.562, 10.866, 6.961], [2.161, 2.199, 6.925], [2.173, 6.535, 6.958], [2.188, 10.882, 6.986], [6.603, 0.036, 8.36], [2.121, 0.031, 8.463], [2.086, 4.346, 8.519], [6.56, 4.434, 8.552], [2.24, 8.67, 8.556], [6.602, 8.675, 8.568], [4.406, 0.183, 9.822], [4.296, 4.278, 9.984], [8.677, 0.139, 10.033], [0.066, 8.668, 10.132], [4.434, 8.535, 10.176], [8.703, 4.388, 10.197], [4.162, 11.037, 11.131], [5.087, 2.206, 11.447], [8.581, 11.006, 11.502], [3.896, 6.237, 11.783], [0.186, 2.227, 11.8], [0.11, 6.534, 11.861], [2.744, 1.342, 12.38], [6.183, 10.058, 12.39], [6.287, 7.39, 12.456], [2.2, 11.416, 12.781], [1.962, 6.411, 13.784], [4.49, 2.094, 13.992], [7.817, 1.733, 14.006], [4.69, 11.284, 14.018], [7.528, 11.116, 14.044], [3.225, 4.325, 14.042], [6.026, 0.17, 14.06], [5.184, 5.995, 14.129], [6.298, 3.781, 14.093], [0.082, 4.47, 14.142], [1.626, 2.429, 14.17], [0.338, 9.221, 14.22], [7.911, 7.095, 14.251], [0.387, 12.862, 14.283], [3.641, 8.003, 14.337], [2.707, 0.007, 14.342], [5.859, 8.841, 14.343], [2.471, 9.954, 14.536], [0.531, 6.071, 15.859], [6.137, 10.741, 15.92], [3.17, 1.951, 15.936], [8.616, 2.913, 15.917], [0.658, 11.017, 16.023], [1.901, 4.179, 16.042], [4.696, 0.125, 15.99], [4.644, 3.987, 15.957], [7.038, 5.072, 15.963], [6.324, 2.083, 15.973], [3.442, 6.251, 15.971], [7.439, 12.821, 16.046], [6.048, 7.188, 15.998], [3.079, 11.548, 16.092], [1.677, 8.158, 16.061], [7.692, 8.945, 16.048], [4.201, 9.436, 16.171], [1.083, 0.861, 16.195], [1.847, 2.532, 17.973], [4.824, 11.363, 17.891], [7.806, 6.938, 17.764], [5.309, 5.873, 17.8], [8.129, 1.611, 17.877], [2.444, 10.153, 17.861], [2.857, 0.065, 17.911], [5.844, 8.752, 17.887], [8.706, 4.378, 17.855], [3.284, 4.593, 17.872], [6.094, 0.385, 17.878], [0.367, 9.102, 17.838], [6.339, 3.687, 17.82], [0.441, 12.521, 17.902], [3.458, 7.951, 17.835], [4.513, 2.156, 17.858], [7.498, 10.851, 17.845], [1.699, 6.341, 17.861], [4.588, 3.943, 19.736], [7.465, 12.69, 19.708], [1.702, 8.265, 19.67], [0.107, 2.833, 19.753], [3.048, 11.559, 19.704], [5.971, 7.172, 19.664], [3.207, 1.822, 19.771], [6.132, 10.553, 19.705], [0.278, 6.187, 19.681], [3.594, 6.411, 19.685], [6.465, 2.119, 19.747], [0.706, 10.854, 19.68], [1.861, 4.418, 19.745], [4.767, 0.067, 19.759], [7.721, 8.778, 19.671], [1.148, 0.663, 19.752], [4.075, 9.387, 19.675], [6.967, 5.013, 19.684], [1.888, 2.559, 21.631], [4.818, 11.291, 21.584], [7.678, 6.926, 21.499], [5.255, 5.912, 21.535], [8.261, 1.435, 21.549], [2.444, 10.219, 21.554], [2.893, 0.002, 21.617], [5.815, 8.778, 21.492], [8.672, 4.415, 21.568], [3.26, 4.633, 21.611], [6.169, 0.318, 21.596], [0.382, 9.065, 21.492], [6.263, 3.737, 21.553], [0.547, 12.402, 21.582], [3.453, 8.026, 21.508], [4.553, 2.08, 21.64], [7.544, 10.814, 21.533], [1.694, 6.412, 21.52], [4.462, 3.9, 23.543], [7.552, 12.669, 23.416], [1.714, 8.318, 23.298], [0.095, 2.826, 23.405], [3.035, 11.495, 23.463], [5.864, 7.248, 23.408], [3.249, 1.762, 23.566], [6.203, 10.574, 23.406], [0.272, 6.244, 23.366], [3.526, 6.458, 23.393], [6.546, 2.101, 23.258], [0.682, 10.809, 23.414], [1.831, 4.48, 23.458], [4.822, -0.04, 23.474], [7.71, 8.753, 23.306], [1.158, 0.696, 23.428], [4.134, 9.328, 23.382], [6.912, 5.138, 23.31]]}, "structure_relaxed_in_r2scan": {"lattice_angstrom": [[8.74, 0.0, 0.0], [0.0, 13.11, 0.0], [2.521, -4.518, 39.223]], "species": ["Ge", "Ni", "Ni", "Ge", "Ni", "Ni", "Ni", "Ni", "Ge", "Ni", "Ge", "Ni", "Ni", "Ni", "Ni", "Ge", "Ni", "Ge", "Ni", "Ni", "Ge", "Ni", "Ni", "Al", "Ge", "Ni", "Ni", "Al", "Ni", "Al", "Al", "Al", "Al", "Ni", "Sb", "Sb", "Sb", "Sb", "Sb", "Sb", "Al", "Al", "Al", "Al", "Al", "Al", "Sb", "Sb", "Sb", "Sb", "Sb", "Sb", "Al", "Al", "Al", "Al", "Al", "Al", "Sb", "Sb", "Sb", "Sb", "Sb", "Sb", "Al", "Al", "Al", "Al", "Al", "Al", "Sb", "Sb", "Sb", "Sb", "Sb", "Sb", "Al", "Al", "Al", "Al", "Al", "Al", "Sb", "Sb", "Sb", "Sb", "Sb", "Sb", "Al", "Al", "Al", "Al", "Al", "Al", "Sb", "Sb", "Sb", "Sb", "Sb", "Sb", "Al", "Al", "Al", "Al", "Al", "Al", "Sb", "Sb", "Sb", "Sb", "Sb", "Sb", "Al", "Al", "Al", "Al", "Al", "Al", "Sb", "Sb", "Sb", "Sb", "Sb", "Sb", "Al", "Al", "Al", "Al", "Ni", "Ni", "Ni", "Ni", "Ni", "Al", "Ge", "Ni", "Al", "Ni", "Ni", "Ge", "Ni", "Ge", "Ge", "Ni", "Ni", "Ni", "Ge", "Ge", "Ge", "Ge", "Ni", "Ni", "Ni", "Ni", "Ni", "Ni", "Ni", "Ni", "Ge", "Ge", "Ni", "Ni", "Ni", "Ni", "Ni", "Ni", "Ni", "Ni", "Ni", "Ni", "Ni", "Ni", "Ni", "Ge", "Ge", "Ge", "Ge", "Ge", "Ge", "Ni", "Ni", "Ni", "Ni", "Ni", "Ni", "Ge", "Ge", "Ge", "Ge", "Ge", "Ge", "Ni", "Ni", "Ni", "Ni", "Ni", "Ni", "Ni", "Ni", "Ni", "Ni", "Ni", "Ni", "Ni", "Ni", "Ni", "Ni", "Ni", "Ni", "Ge", "Ge", "Ge", "Ge", "Ge", "Ge", "Ni", "Ni", "Ni", "Ni", "Ni", "Ni", "Ge", "Ge", "Ge", "Ge", "Ge", "Ge", "Ni", "Ni", "Ni", "Ni", "Ni", "Ni", "Ni", "Ni", "Ni"], "cartesian_positions_angstrom": [[3.859, 8.236, -14.138], [2.465, 6.322, -14.037], [2.71, 10.319, -14.033], [6.597, 0.344, -14.066], [2.239, 2.488, -13.988], [8.007, 7.221, -13.975], [3.422, 0.246, -14.02], [6.134, 9.013, -14.061], [0.904, 12.508, -13.942], [5.136, 11.413, -14.002], [6.763, 3.898, -13.924], [0.418, 4.431, -13.872], [5.427, 5.999, -13.942], [7.752, 11.127, -13.931], [5.07, 2.275, -13.846], [3.665, 4.357, -13.767], [8.552, 1.694, -13.858], [0.459, 9.363, -13.73], [2.111, 8.311, -12.439], [7.382, 5.493, -12.292], [0.819, 6.391, -12.313], [1.739, 0.613, -12.208], [5.186, 0.252, -12.226], [3.505, 11.671, -12.236], [6.224, 7.475, -12.203], [7.921, 13.022, -12.152], [1.249, 11.052, -11.966], [0.816, 2.753, -11.99], [4.479, 9.346, -12.162], [3.584, 2.07, -11.963], [3.723, 6.52, -11.948], [6.415, 10.991, -11.971], [6.696, 2.065, -11.872], [0.43, 4.7, -10.783], [2.879, 4.385, -10.394], [2.082, 9.266, -10.188], [6.742, 4.185, -10.218], [1.85, 12.761, -9.99], [6.467, 9.043, -10.067], [6.392, 12.98, -9.986], [4.262, 8.862, -8.582], [-0.009, 8.758, -8.568], [4.161, 13.039, -8.534], [0.19, 4.337, -8.518], [8.531, 13.075, -8.39], [4.639, 4.381, -8.428], [4.369, 2.149, -6.983], [4.377, 6.63, -7.006], [4.354, 10.935, -6.914], [0.02, 2.192, -6.948], [0.015, 6.552, -7.004], [-0.034, 10.875, -6.913], [6.555, 10.925, -5.408], [6.555, 2.185, -5.408], [6.555, 6.555, -5.408], [2.185, 10.925, -5.408], [2.185, 2.185, -5.408], [2.185, 6.555, -5.408], [6.555, 0.0, -3.863], [6.555, 4.37, -3.863], [6.555, 8.74, -3.863], [2.185, 0.0, -3.863], [2.185, 4.37, -3.863], [2.185, 8.74, -3.863], [0.0, 8.74, -2.318], [0.0, 13.11, -2.318], [0.0, 4.37, -2.318], [4.37, 8.74, -2.318], [4.37, 13.11, -2.318], [4.37, 4.37, -2.318], [0.0, 10.925, -0.772], [0.0, 2.185, -0.772], [0.0, 6.555, -0.772], [4.37, 10.925, -0.772], [4.37, 2.185, -0.772], [4.37, 6.555, -0.772], [2.185, 6.555, 0.772], [2.185, 10.925, 0.772], [2.185, 2.185, 0.772], [6.555, 6.555, 0.772], [6.555, 10.925, 0.772], [6.555, 2.185, 0.772], [2.185, 8.74, 2.318], [2.185, 0.0, 2.318], [2.185, 4.37, 2.318], [6.555, 8.74, 2.318], [6.555, 0.0, 2.318], [6.555, 4.37, 2.318], [4.37, 4.37, 3.863], [4.37, 8.74, 3.863], [4.37, 13.11, 3.863], [0.0, 4.37, 3.863], [0.0, 8.74, 3.863], [0.0, 13.11, 3.863], [4.37, 6.555, 5.408], [4.37, 10.925, 5.408], [4.37, 2.185, 5.408], [0.0, 6.555, 5.408], [0.0, 10.925, 5.408], [0.0, 2.185, 5.408], [6.563, 2.273, 6.938], [6.566, 6.554, 6.949], [6.565, 10.875, 6.956], [2.159, 2.197, 6.931], [2.179, 6.546, 6.964], [2.194, 10.879, 6.993], [6.6, 0.041, 8.361], [2.108, 0.029, 8.464], [2.089, 4.352, 8.507], [6.545, 4.425, 8.565], [2.292, 8.672, 8.573], [6.624, 8.685, 8.541], [4.403, 0.186, 9.821], [4.274, 4.268, 10.024], [8.663, 0.147, 10.067], [0.093, 8.657, 10.12], [4.512, 8.522, 10.225], [8.711, 4.4, 10.202], [4.14, 11.043, 11.122], [5.131, 2.187, 11.459], [8.563, 10.992, 11.508], [3.838, 6.219, 11.837], [0.232, 2.248, 11.814], [0.081, 6.55, 11.85], [2.761, 1.331, 12.395], [6.148, 10.024, 12.396], [6.281, 7.381, 12.474], [2.186, 11.377, 12.799], [1.936, 6.389, 13.759], [4.482, 2.069, 13.99], [7.844, 1.745, 14.009], [4.711, 11.313, 13.986], [7.498, 11.141, 14.02], [3.193, 4.32, 14.044], [6.038, 0.2, 14.036], [5.158, 5.985, 14.13], [6.273, 3.781, 14.063], [0.042, 4.427, 14.139], [1.636, 2.406, 14.178], [0.362, 9.285, 14.224], [8.006, 7.164, 14.254], [0.37, 12.881, 14.271], [3.607, 7.985, 14.361], [2.682, -0.014, 14.353], [5.79, 8.838, 14.371], [2.489, 9.961, 14.573], [0.513, 6.022, 15.864], [6.117, 10.746, 15.912], [3.169, 1.944, 15.944], [8.636, 2.903, 15.925], [0.696, 11.11, 15.994], [1.905, 4.168, 16.056], [4.73, 0.149, 15.986], [4.606, 3.976, 15.943], [7.011, 5.023, 15.958], [6.346, 2.139, 15.971], [3.413, 6.251, 15.977], [7.408, 12.828, 16.044], [6.128, 7.179, 15.96], [3.135, 11.562, 16.097], [1.6, 8.126, 16.052], [7.705, 8.993, 16.027], [4.181, 9.428, 16.207], [1.089, 0.854, 16.204], [1.882, 2.533, 17.982], [4.87, 11.403, 17.887], [7.885, 6.966, 17.749], [5.327, 5.925, 17.769], [8.139, 1.641, 17.882], [2.438, 10.179, 17.855], [2.824, 0.017, 17.917], [5.837, 8.707, 17.853], [8.657, 4.334, 17.856], [3.31, 4.608, 17.869], [6.107, 0.428, 17.882], [0.366, 9.143, 17.823], [6.29, 3.703, 17.826], [0.4, 12.525, 17.9], [3.416, 7.932, 17.806], [4.494, 2.152, 17.865], [7.478, 10.851, 17.839], [1.694, 6.298, 17.877], [4.533, 3.921, 19.756], [7.411, 12.662, 19.71], [1.642, 8.239, 19.655], [0.141, 2.831, 19.757], [3.096, 11.532, 19.704], [6.024, 7.171, 19.646], [3.194, 1.793, 19.782], [6.122, 10.512, 19.697], [0.268, 6.133, 19.68], [3.643, 6.459, 19.679], [6.496, 2.178, 19.762], [0.744, 10.901, 19.686], [1.895, 4.407, 19.755], [4.777, 0.083, 19.753], [7.74, 8.799, 19.664], [1.135, 0.641, 19.743], [4.071, 9.332, 19.645], [6.942, 4.98, 19.692], [1.933, 2.58, 21.643], [4.87, 11.304, 21.571], [7.735, 6.963, 21.483], [5.273, 5.97, 21.532], [8.268, 1.462, 21.553], [2.468, 10.23, 21.557], [2.85, -0.054, 21.61], [5.772, 8.727, 21.496], [8.637, 4.374, 21.579], [3.286, 4.668, 21.634], [6.177, 0.346, 21.592], [0.392, 9.095, 21.496], [6.214, 3.762, 21.578], [0.497, 12.417, 21.578], [3.422, 8.034, 21.51], [4.547, 2.068, 21.643], [7.528, 10.797, 21.532], [1.692, 6.403, 21.502], [4.39, 3.854, 23.595], [7.484, 12.651, 23.425], [1.672, 8.305, 23.298], [0.137, 2.81, 23.418], [3.078, 11.482, 23.456], [5.889, 7.256, 23.424], [3.236, 1.706, 23.553], [6.182, 10.544, 23.406], [0.272, 6.231, 23.354], [3.553, 6.5, 23.406], [6.567, 2.14, 23.261], [0.722, 10.881, 23.419], [1.837, 4.492, 23.454], [4.851, -0.049, 23.472], [7.728, 8.772, 23.328], [1.137, 0.657, 23.445], [4.11, 9.28, 23.425], [6.905, 5.144, 23.313]]}}, {"contact_face": "(001)", "contact_strains_percent": [4.0, -4.9], "area_angstrom2": 114.6, "formula": "Al54Ge48Ni109Sb48", "electron_barrier_eV": 0.97, "hole_barrier_eV": 0.6, "interface_energy_J_per_m2": 0.86, "rough_electron_barriers_at_the_semiconductors_upper_and_lower_faces_from_the_field_in_its_middle_eV": [1.05, 0.89], "k_mesh": [4, 2, 1], "largest_force_eV_per_angstrom": 0.051, "relaxation_settled": true, "thickest_mixed_layer_angstrom": 1.4, "contact_atoms": 157, "contact_atoms_over_3.6_angstrom_from_the_semiconductors": 104, "structure_from_the_learned_potential": {"lattice_angstrom": [[8.74, 0.0, 0.0], [0.0, 13.11, 0.0], [0.919, 0.565, 40.985]], "species": ["Ge", "Ge", "Ge", "Ge", "Ge", "Ge", "Ni", "Ni", "Ni", "Ni", "Ni", "Ni", "Ni", "Ni", "Ni", "Ni", "Ni", "Ni", "Ge", "Ge", "Ge", "Ge", "Ge", "Ge", "Ni", "Ni", "Ni", "Ni", "Ni", "Ni", "Ni", "Al", "Al", "Ni", "Ni", "Ni", "Al", "Al", "Al", "Al", "Ni", "Sb", "Sb", "Sb", "Sb", "Sb", "Sb", "Al", "Al", "Al", "Al", "Al", "Al", "Sb", "Sb", "Sb", "Sb", "Sb", "Sb", "Al", "Al", "Al", "Al", "Al", "Al", "Sb", "Sb", "Sb", "Sb", "Sb", "Sb", "Al", "Al", "Al", "Al", "Al", "Al", "Sb", "Sb", "Sb", "Sb", "Sb", "Sb", "Al", "Al", "Al", "Al", "Al", "Al", "Sb", "Sb", "Sb", "Sb", "Sb", "Sb", "Al", "Al", "Al", "Al", "Al", "Al", "Sb", "Sb", "Sb", "Sb", "Sb", "Sb", "Al", "Al", "Al", "Al", "Al", "Al", "Sb", "Sb", "Sb", "Sb", "Sb", "Sb", "Al", "Al", "Al", "Al", "Al", "Al", "Sb", "Sb", "Sb", "Sb", "Sb", "Al", "Ni", "Sb", "Ni", "Al", "Al", "Al", "Al", "Al", "Ni", "Ni", "Ni", "Ni", "Ni", "Ni", "Ni", "Ni", "Ni", "Ni", "Ni", "Ni", "Ge", "Ge", "Ge", "Ge", "Ge", "Ge", "Ni", "Ni", "Ni", "Ni", "Ni", "Ni", "Ni", "Ni", "Ni", "Ni", "Ni", "Ni", "Ge", "Ge", "Ge", "Ge", "Ge", "Ge", "Ni", "Ni", "Ni", "Ni", "Ni", "Ni", "Ni", "Ni", "Ni", "Ni", "Ni", "Ni", "Ge", "Ge", "Ge", "Ge", "Ge", "Ge", "Ni", "Ni", "Ni", "Ni", "Ni", "Ni", "Ni", "Ni", "Ni", "Ni", "Ni", "Ni", "Ge", "Ge", "Ge", "Ge", "Ge", "Ge", "Ni", "Ni", "Ni", "Ni", "Ni", "Ni", "Ni", "Ni", "Ni", "Ni", "Ni", "Ni", "Ge", "Ge", "Ge", "Ge", "Ge", "Ge", "Ni", "Ni", "Ni", "Ni", "Ni", "Ni", "Ni", "Ni", "Ni", "Ni", "Ni", "Ni", "Ge", "Ge", "Ge", "Ge", "Ge", "Ge", "Ni", "Ni", "Ni", "Ni", "Ni", "Ni", "Ni", "Ni", "Ni", "Ni", "Ni", "Ni"], "cartesian_positions_angstrom": [[5.126, 11.886, -15.013], [7.969, 9.819, -14.928], [5.125, 5.214, -14.912], [2.074, 7.348, -14.909], [7.943, 3.244, -14.898], [2.099, 0.795, -14.872], [3.375, 9.25, -14.648], [6.315, 0.757, -14.637], [3.449, 2.701, -14.604], [6.294, 7.232, -14.503], [0.611, 11.822, -14.565], [0.532, 5.208, -14.536], [7.005, 11.508, -13.652], [3.917, 6.693, -13.619], [3.99, 0.323, -13.623], [0.884, 8.934, -13.592], [0.92, 2.43, -13.57], [7.0, 4.876, -13.465], [2.562, 4.492, -13.437], [2.464, 10.907, -13.362], [8.25, 0.465, -13.279], [5.072, 8.728, -13.128], [8.165, 6.983, -13.072], [5.28, 2.29, -13.092], [4.706, 11.048, -12.852], [1.63, 6.524, -12.655], [7.271, 9.155, -12.63], [4.778, 4.51, -12.532], [1.76, 13.012, -12.432], [2.893, 8.648, -12.277], [6.133, 0.209, -12.182], [0.197, 10.89, -12.219], [0.272, 4.451, -12.131], [3.007, 2.507, -12.091], [7.421, 2.655, -11.905], [6.01, 6.796, -11.873], [3.666, 6.52, -11.26], [3.934, 0.307, -11.259], [0.899, 1.841, -11.189], [6.508, 11.147, -11.199], [8.403, 12.862, -10.868], [6.553, 4.687, -10.427], [2.431, 4.19, -10.12], [6.56, 8.637, -10.059], [2.215, 8.958, -9.966], [1.927, 12.007, -9.957], [6.497, 1.148, -9.891], [0.042, 4.376, -8.682], [4.253, 0.054, -8.533], [8.721, 8.663, -8.493], [4.567, 4.347, -8.488], [4.403, 8.783, -8.454], [8.611, 13.063, -8.455], [4.347, 2.19, -6.927], [4.384, 6.556, -6.969], [4.397, 10.984, -6.957], [0.011, 2.216, -7.013], [0.025, 6.482, -6.985], [-0.036, 10.863, -6.935], [6.555, 10.925, -5.408], [6.555, 2.185, -5.408], [6.555, 6.555, -5.408], [2.185, 10.925, -5.408], [2.185, 2.185, -5.408], [2.185, 6.555, -5.408], [6.555, 0.0, -3.863], [6.555, 4.37, -3.863], [6.555, 8.74, -3.863], [2.185, 0.0, -3.863], [2.185, 4.37, -3.863], [2.185, 8.74, -3.863], [0.0, 8.74, -2.318], [0.0, 13.11, -2.318], [0.0, 4.37, -2.318], [4.37, 8.74, -2.318], [4.37, 13.11, -2.318], [4.37, 4.37, -2.318], [0.0, 10.925, -0.772], [0.0, 2.185, -0.772], [0.0, 6.555, -0.772], [4.37, 10.925, -0.772], [4.37, 2.185, -0.772], [4.37, 6.555, -0.772], [2.185, 6.555, 0.772], [2.185, 10.925, 0.772], [2.185, 2.185, 0.772], [6.555, 6.555, 0.772], [6.555, 10.925, 0.772], [6.555, 2.185, 0.772], [2.185, 8.74, 2.318], [2.185, 0.0, 2.318], [2.185, 4.37, 2.318], [6.555, 8.74, 2.318], [6.555, 0.0, 2.318], [6.555, 4.37, 2.318], [4.37, 4.37, 3.863], [4.37, 8.74, 3.863], [4.37, 13.11, 3.863], [0.0, 4.37, 3.863], [0.0, 8.74, 3.863], [0.0, 13.11, 3.863], [4.37, 6.555, 5.408], [4.37, 10.925, 5.408], [4.37, 2.185, 5.408], [0.0, 6.555, 5.408], [0.0, 10.925, 5.408], [0.0, 2.185, 5.408], [6.536, 2.255, 6.911], [6.539, 6.636, 6.947], [6.546, 11.05, 6.917], [2.165, 2.01, 6.974], [2.231, 6.598, 6.953], [2.208, 10.877, 7.038], [2.224, 4.308, 8.333], [6.252, 4.416, 8.437], [6.695, 8.886, 8.424], [6.529, 0.118, 8.49], [2.615, 8.684, 8.621], [1.878, 12.998, 8.692], [8.64, 4.36, 9.516], [0.248, 8.744, 9.752], [4.251, 0.026, 9.856], [4.122, 4.211, 10.219], [4.923, 8.633, 10.441], [8.31, 12.971, 10.542], [8.298, 6.495, 10.893], [5.305, 11.24, 11.424], [8.565, 2.57, 11.422], [4.002, 1.927, 11.713], [0.76, 10.409, 11.849], [5.925, 6.681, 12.139], [7.621, 11.826, 12.625], [3.16, 5.248, 12.666], [1.951, 2.863, 12.835], [6.223, 2.972, 12.988], [3.073, 11.427, 13.121], [0.375, 0.538, 13.157], [5.982, 9.213, 13.204], [0.354, 7.263, 13.196], [5.4, 5.151, 13.913], [8.319, 9.475, 13.94], [2.646, 0.66, 13.93], [5.398, 11.511, 13.957], [8.439, 2.827, 13.977], [2.532, 7.181, 14.158], [4.071, 2.933, 14.265], [6.892, 7.337, 14.431], [1.15, 5.089, 14.46], [1.075, 11.686, 14.51], [7.045, 0.688, 14.534], [3.986, 9.478, 14.675], [7.602, 5.051, 14.724], [4.788, 0.71, 14.94], [1.732, 9.369, 14.941], [7.55, 11.56, 15.061], [4.678, 7.252, 15.146], [1.859, 2.89, 15.164], [6.34, 3.066, 15.376], [3.424, 11.871, 15.47], [3.438, 5.171, 15.449], [0.437, 7.431, 15.531], [0.61, 0.927, 15.518], [6.31, 9.618, 15.562], [5.891, 5.617, 16.374], [8.69, 3.602, 16.366], [5.767, 12.224, 16.414], [8.728, 10.011, 16.435], [2.982, 1.244, 16.425], [2.822, 7.884, 16.505], [4.561, 3.626, 16.712], [1.613, 5.844, 16.733], [7.5, 1.564, 16.746], [1.628, 12.402, 16.793], [7.405, 8.033, 16.825], [4.507, 10.284, 16.851], [5.249, 1.438, 17.472], [5.16, 8.002, 17.502], [2.309, 3.637, 17.459], [8.099, 12.406, 17.428], [2.264, 10.191, 17.523], [8.126, 5.838, 17.516], [3.754, 12.384, 18.092], [3.744, 5.821, 18.003], [0.872, 1.484, 18.063], [6.651, 10.206, 18.116], [0.797, 8.029, 18.094], [6.673, 3.646, 18.009], [6.018, 12.466, 18.755], [5.977, 5.856, 18.746], [3.118, 1.521, 18.769], [0.161, 10.261, 18.785], [3.046, 8.023, 18.822], [0.181, 3.711, 18.742], [4.327, 9.997, 19.162], [4.38, 3.513, 19.079], [1.436, 12.238, 19.12], [7.24, 7.83, 19.155], [1.452, 5.701, 19.106], [7.304, 1.326, 19.097], [4.958, 0.981, 20.077], [4.912, 7.48, 20.097], [2.029, 3.156, 20.052], [7.851, 11.915, 20.064], [1.995, 9.687, 20.109], [7.839, 5.332, 20.067], [3.285, 11.674, 20.403], [3.306, 5.142, 20.383], [0.398, 0.78, 20.412], [6.186, 9.475, 20.432], [0.367, 7.318, 20.433], [6.231, 2.966, 20.372], [5.541, 11.724, 21.098], [5.544, 5.174, 21.128], [2.646, 0.812, 21.124], [8.437, 9.551, 21.145], [2.609, 7.344, 21.167], [8.47, 3.007, 21.116], [4.065, 9.511, 21.723], [4.096, 2.984, 21.661], [1.177, 11.733, 21.69], [6.975, 7.376, 21.732], [1.172, 5.176, 21.677], [7.01, 0.82, 21.695], [4.76, 0.754, 22.418], [4.736, 7.281, 22.455], [1.857, 2.969, 22.42], [7.671, 11.687, 22.4], [1.811, 9.5, 22.455], [7.676, 5.172, 22.421], [3.49, 11.881, 22.73], [3.468, 5.291, 22.74], [0.588, 0.986, 22.759], [6.382, 9.713, 22.765], [0.53, 7.509, 22.792], [6.395, 3.188, 22.717], [5.815, 12.18, 23.675], [5.815, 5.616, 23.724], [2.916, 1.336, 23.726], [8.696, 10.054, 23.735], [2.87, 7.845, 23.726], [8.749, 3.555, 23.706], [4.518, 10.203, 24.048], [4.522, 3.626, 24.04], [1.655, 12.437, 24.031], [7.423, 8.083, 24.11], [1.607, 5.839, 24.05], [7.46, 1.562, 24.014], [5.204, 1.405, 24.756], [5.182, 7.935, 24.788], [2.288, 3.646, 24.825], [8.158, 12.442, 24.725], [2.256, 10.205, 24.792], [8.12, 5.86, 24.808], [3.782, 12.301, 25.308], [3.762, 5.752, 25.275], [0.803, 1.591, 25.318], [6.628, 10.148, 25.41], [0.759, 8.068, 25.376], [6.661, 3.595, 25.339]]}, "structure_relaxed_in_r2scan": {"lattice_angstrom": [[8.74, 0.0, 0.0], [0.0, 13.11, 0.0], [0.917, 0.592, 40.978]], "species": ["Ge", "Ge", "Ge", "Ge", "Ge", "Ge", "Ni", "Ni", "Ni", "Ni", "Ni", "Ni", "Ni", "Ni", "Ni", "Ni", "Ni", "Ni", "Ge", "Ge", "Ge", "Ge", "Ge", "Ge", "Ni", "Ni", "Ni", "Ni", "Ni", "Ni", "Ni", "Al", "Al", "Ni", "Ni", "Ni", "Al", "Al", "Al", "Al", "Ni", "Sb", "Sb", "Sb", "Sb", "Sb", "Sb", "Al", "Al", "Al", "Al", "Al", "Al", "Sb", "Sb", "Sb", "Sb", "Sb", "Sb", "Al", "Al", "Al", "Al", "Al", "Al", "Sb", "Sb", "Sb", "Sb", "Sb", "Sb", "Al", "Al", "Al", "Al", "Al", "Al", "Sb", "Sb", "Sb", "Sb", "Sb", "Sb", "Al", "Al", "Al", "Al", "Al", "Al", "Sb", "Sb", "Sb", "Sb", "Sb", "Sb", "Al", "Al", "Al", "Al", "Al", "Al", "Sb", "Sb", "Sb", "Sb", "Sb", "Sb", "Al", "Al", "Al", "Al", "Al", "Al", "Sb", "Sb", "Sb", "Sb", "Sb", "Sb", "Al", "Al", "Al", "Al", "Al", "Al", "Sb", "Sb", "Sb", "Sb", "Sb", "Al", "Ni", "Sb", "Ni", "Al", "Al", "Al", "Al", "Al", "Ni", "Ni", "Ni", "Ni", "Ni", "Ni", "Ni", "Ni", "Ni", "Ni", "Ni", "Ni", "Ge", "Ge", "Ge", "Ge", "Ge", "Ge", "Ni", "Ni", "Ni", "Ni", "Ni", "Ni", "Ni", "Ni", "Ni", "Ni", "Ni", "Ni", "Ge", "Ge", "Ge", "Ge", "Ge", "Ge", "Ni", "Ni", "Ni", "Ni", "Ni", "Ni", "Ni", "Ni", "Ni", "Ni", "Ni", "Ni", "Ge", "Ge", "Ge", "Ge", "Ge", "Ge", "Ni", "Ni", "Ni", "Ni", "Ni", "Ni", "Ni", "Ni", "Ni", "Ni", "Ni", "Ni", "Ge", "Ge", "Ge", "Ge", "Ge", "Ge", "Ni", "Ni", "Ni", "Ni", "Ni", "Ni", "Ni", "Ni", "Ni", "Ni", "Ni", "Ni", "Ge", "Ge", "Ge", "Ge", "Ge", "Ge", "Ni", "Ni", "Ni", "Ni", "Ni", "Ni", "Ni", "Ni", "Ni", "Ni", "Ni", "Ni", "Ge", "Ge", "Ge", "Ge", "Ge", "Ge", "Ni", "Ni", "Ni", "Ni", "Ni", "Ni", "Ni", "Ni", "Ni", "Ni", "Ni", "Ni"], "cartesian_positions_angstrom": [[5.16, 11.903, -15.042], [8.004, 9.822, -14.963], [5.158, 5.23, -14.937], [2.083, 7.357, -14.945], [7.969, 3.258, -14.937], [2.117, 0.799, -14.893], [3.355, 9.255, -14.652], [6.326, 0.774, -14.632], [3.432, 2.699, -14.598], [6.292, 7.243, -14.498], [0.652, 11.832, -14.533], [0.558, 5.229, -14.55], [7.033, 11.51, -13.701], [3.92, 6.685, -13.649], [3.987, 0.296, -13.641], [0.898, 8.949, -13.598], [0.901, 2.411, -13.595], [7.052, 4.885, -13.476], [2.602, 4.505, -13.414], [2.477, 10.877, -13.313], [8.255, 0.456, -13.273], [5.064, 8.729, -13.137], [8.154, 6.99, -13.105], [5.262, 2.27, -13.114], [4.73, 11.062, -12.893], [1.613, 6.55, -12.716], [7.268, 9.148, -12.674], [4.858, 4.497, -12.577], [1.785, 12.989, -12.424], [2.92, 8.626, -12.255], [6.139, 0.209, -12.191], [0.177, 10.888, -12.218], [0.306, 4.423, -12.183], [2.972, 2.518, -12.082], [7.381, 2.691, -11.878], [5.973, 6.776, -11.86], [3.608, 6.419, -11.315], [3.94, 0.304, -11.266], [0.861, 1.81, -11.223], [6.498, 11.144, -11.227], [8.386, 12.828, -10.857], [6.535, 4.688, -10.41], [2.367, 4.149, -10.068], [6.557, 8.635, -10.097], [2.248, 8.982, -9.945], [1.908, 12.003, -9.962], [6.504, 1.143, -9.909], [0.013, 4.404, -8.646], [4.245, 0.066, -8.548], [8.724, 8.675, -8.521], [4.548, 4.336, -8.497], [4.435, 8.795, -8.449], [8.605, 13.059, -8.468], [4.352, 2.188, -6.921], [4.386, 6.552, -6.973], [4.394, 10.997, -6.954], [-0.002, 2.207, -7.007], [0.018, 6.513, -6.967], [-0.043, 10.865, -6.935], [6.555, 10.925, -5.408], [6.555, 2.185, -5.408], [6.555, 6.555, -5.408], [2.185, 10.925, -5.408], [2.185, 2.185, -5.408], [2.185, 6.555, -5.408], [6.555, 0.0, -3.863], [6.555, 4.37, -3.863], [6.555, 8.74, -3.863], [2.185, 0.0, -3.863], [2.185, 4.37, -3.863], [2.185, 8.74, -3.863], [0.0, 8.74, -2.318], [0.0, 13.11, -2.318], [0.0, 4.37, -2.318], [4.37, 8.74, -2.318], [4.37, 13.11, -2.318], [4.37, 4.37, -2.318], [0.0, 10.925, -0.772], [0.0, 2.185, -0.772], [0.0, 6.555, -0.772], [4.37, 10.925, -0.772], [4.37, 2.185, -0.772], [4.37, 6.555, -0.772], [2.185, 6.555, 0.772], [2.185, 10.925, 0.772], [2.185, 2.185, 0.772], [6.555, 6.555, 0.772], [6.555, 10.925, 0.772], [6.555, 2.185, 0.772], [2.185, 8.74, 2.318], [2.185, 0.0, 2.318], [2.185, 4.37, 2.318], [6.555, 8.74, 2.318], [6.555, 0.0, 2.318], [6.555, 4.37, 2.318], [4.37, 4.37, 3.863], [4.37, 8.74, 3.863], [4.37, 13.11, 3.863], [0.0, 4.37, 3.863], [0.0, 8.74, 3.863], [0.0, 13.11, 3.863], [4.37, 6.555, 5.408], [4.37, 10.925, 5.408], [4.37, 2.185, 5.408], [0.0, 6.555, 5.408], [0.0, 10.925, 5.408], [0.0, 2.185, 5.408], [6.538, 2.248, 6.914], [6.54, 6.628, 6.955], [6.541, 11.04, 6.926], [2.169, 2.014, 6.98], [2.23, 6.604, 6.958], [2.208, 10.871, 7.038], [2.226, 4.314, 8.33], [6.251, 4.406, 8.445], [6.663, 8.876, 8.438], [6.533, 0.115, 8.491], [2.624, 8.687, 8.629], [1.87, 12.994, 8.694], [8.649, 4.364, 9.522], [0.237, 8.75, 9.744], [4.247, 0.025, 9.866], [4.098, 4.221, 10.234], [4.907, 8.631, 10.488], [8.317, 12.992, 10.553], [8.307, 6.496, 10.908], [5.369, 11.258, 11.432], [8.607, 2.558, 11.423], [4.042, 1.932, 11.717], [0.778, 10.35, 11.886], [5.936, 6.661, 12.172], [7.666, 11.815, 12.622], [3.17, 5.303, 12.654], [1.978, 2.893, 12.814], [6.226, 2.966, 13.007], [3.081, 11.361, 13.159], [0.355, 0.55, 13.208], [5.923, 9.203, 13.246], [0.354, 7.263, 13.216], [5.4, 5.142, 13.92], [8.297, 9.469, 13.927], [2.659, 0.673, 13.888], [5.409, 11.534, 13.949], [8.444, 2.859, 13.952], [2.549, 7.222, 14.149], [4.066, 2.918, 14.297], [6.909, 7.333, 14.452], [1.143, 5.138, 14.477], [1.085, 11.736, 14.553], [7.057, 0.716, 14.595], [3.979, 9.506, 14.714], [7.601, 5.053, 14.756], [4.788, 0.712, 14.952], [1.723, 9.402, 14.971], [7.551, 11.562, 15.056], [4.677, 7.265, 15.141], [1.861, 2.933, 15.141], [6.344, 3.069, 15.394], [3.429, 11.898, 15.488], [3.433, 5.163, 15.457], [0.454, 7.461, 15.545], [0.619, 0.977, 15.547], [6.306, 9.625, 15.586], [5.88, 5.636, 16.369], [8.698, 3.597, 16.357], [5.777, 12.238, 16.402], [8.712, 10.013, 16.422], [2.991, 1.293, 16.396], [2.824, 7.904, 16.506], [4.577, 3.652, 16.742], [1.629, 5.869, 16.751], [7.514, 1.58, 16.797], [1.654, 12.455, 16.824], [7.414, 8.045, 16.844], [4.518, 10.31, 16.882], [5.254, 1.449, 17.451], [5.162, 8.025, 17.469], [2.314, 3.646, 17.442], [8.116, 12.413, 17.394], [2.262, 10.221, 17.484], [8.129, 5.843, 17.482], [3.758, 12.386, 18.159], [3.752, 5.826, 18.048], [0.874, 1.486, 18.134], [6.647, 10.212, 18.184], [0.789, 8.044, 18.146], [6.679, 3.641, 18.073], [6.034, 12.49, 18.723], [5.988, 5.864, 18.722], [3.13, 1.534, 18.739], [0.171, 10.285, 18.747], [3.05, 8.028, 18.805], [0.2, 3.733, 18.716], [4.321, 9.987, 19.179], [4.372, 3.512, 19.102], [1.439, 12.236, 19.146], [7.232, 7.823, 19.172], [1.454, 5.711, 19.116], [7.306, 1.327, 19.135], [4.944, 0.967, 20.064], [4.892, 7.449, 20.078], [2.011, 3.13, 20.05], [7.835, 11.9, 20.04], [1.972, 9.67, 20.083], [7.82, 5.303, 20.051], [3.257, 11.632, 20.425], [3.278, 5.114, 20.393], [0.37, 0.744, 20.44], [6.148, 9.435, 20.456], [0.335, 7.285, 20.446], [6.201, 2.941, 20.393], [5.522, 11.697, 21.029], [5.518, 5.147, 21.081], [2.626, 0.77, 21.061], [8.407, 9.525, 21.072], [2.585, 7.319, 21.108], [8.448, 2.974, 21.063], [4.046, 9.486, 21.774], [4.075, 2.949, 21.718], [1.16, 11.695, 21.754], [6.95, 7.357, 21.787], [1.153, 5.146, 21.71], [6.99, 0.785, 21.763], [4.727, 0.722, 22.385], [4.702, 7.251, 22.425], [1.833, 2.935, 22.399], [7.642, 11.652, 22.358], [1.778, 9.448, 22.41], [7.648, 5.149, 22.389], [3.478, 11.86, 22.742], [3.458, 5.265, 22.741], [0.576, 0.959, 22.769], [6.373, 9.7, 22.776], [0.508, 7.471, 22.794], [6.382, 3.171, 22.721], [5.825, 12.198, 23.648], [5.821, 5.638, 23.7], [2.919, 1.336, 23.703], [8.711, 10.07, 23.698], [2.87, 7.849, 23.697], [8.756, 3.572, 23.671], [4.544, 10.234, 24.06], [4.545, 3.657, 24.06], [1.678, 12.456, 24.06], [7.442, 8.114, 24.129], [1.63, 5.85, 24.051], [7.482, 1.598, 24.031], [5.215, 1.421, 24.691], [5.187, 7.972, 24.728], [2.301, 3.657, 24.762], [8.163, 12.461, 24.654], [2.272, 10.213, 24.71], [8.129, 5.88, 24.736], [3.808, 12.336, 25.343], [3.785, 5.783, 25.292], [0.819, 1.602, 25.335], [6.645, 10.188, 25.453], [0.759, 8.109, 25.385], [6.668, 3.633, 25.37]]}}, {"contact_face": "(001)", "contact_strains_percent": [5.7, -6.4], "area_angstrom2": 95.5, "formula": "Al47Ge40Ni87Sb40", "electron_barrier_eV": 0.92, "hole_barrier_eV": 0.65, "interface_energy_J_per_m2": 0.75, "rough_electron_barriers_at_the_semiconductors_upper_and_lower_faces_from_the_field_in_its_middle_eV": [1.05, 0.78], "k_mesh": [4, 2, 1], "largest_force_eV_per_angstrom": 0.059, "relaxation_settled": true, "thickest_mixed_layer_angstrom": 2.6, "contact_atoms": 127, "contact_atoms_over_3.6_angstrom_from_the_semiconductors": 80, "structure_from_the_learned_potential": {"lattice_angstrom": [[4.37, 4.37, 0.0], [-13.11, 8.74, 0.0], [1.607, -0.605, 40.835]], "species": ["Ge", "Ge", "Ge", "Ge", "Ge", "Ni", "Ni", "Ni", "Ni", "Ni", "Ni", "Ni", "Ni", "Ni", "Ge", "Ge", "Ge", "Ge", "Ge", "Al", "Ni", "Ni", "Ni", "Ni", "Ni", "Ni", "Ni", "Ni", "Ni", "Al", "Al", "Al", "Al", "Al", "Sb", "Sb", "Sb", "Sb", "Sb", "Al", "Al", "Al", "Al", "Al", "Sb", "Sb", "Sb", "Sb", "Sb", "Al", "Al", "Al", "Al", "Al", "Sb", "Sb", "Sb", "Sb", "Sb", "Al", "Al", "Al", "Al", "Al", "Sb", "Sb", "Sb", "Sb", "Sb", "Al", "Al", "Al", "Al", "Al", "Sb", "Sb", "Sb", "Sb", "Sb", "Al", "Al", "Al", "Al", "Al", "Sb", "Sb", "Sb", "Sb", "Sb", "Al", "Al", "Al", "Al", "Al", "Sb", "Sb", "Sb", "Sb", "Sb", "Al", "Al", "Al", "Al", "Al", "Sb", "Sb", "Sb", "Sb", "Ni", "Al", "Ni", "Sb", "Al", "Al", "Al", "Al", "Ni", "Ni", "Ni", "Ni", "Ni", "Ni", "Al", "Ni", "Ni", "Ni", "Ge", "Ge", "Ge", "Ge", "Ge", "Ni", "Ni", "Ni", "Ni", "Ni", "Ni", "Ni", "Ni", "Ge", "Ge", "Ge", "Ge", "Ge", "Ni", "Ni", "Ni", "Ni", "Ni", "Ni", "Ni", "Ni", "Ni", "Ni", "Ge", "Ge", "Ge", "Ge", "Ge", "Ni", "Ni", "Ni", "Ni", "Ni", "Ni", "Ni", "Ni", "Ni", "Ni", "Ge", "Ge", "Ge", "Ge", "Ge", "Ni", "Ni", "Ni", "Ni", "Ni", "Ni", "Ni", "Ni", "Ni", "Ni", "Ge", "Ge", "Ge", "Ge", "Ge", "Ni", "Ni", "Ni", "Ni", "Ni", "Ni", "Ni", "Ni", "Ni", "Ni", "Ge", "Ge", "Ge", "Ge", "Ge", "Ni", "Ni", "Ni", "Ni", "Ni", "Ni", "Ni", "Ni", "Ni", "Ni"], "cartesian_positions_angstrom": [[0.205, 1.121, -15.125], [-9.862, 9.011, -15.246], [0.907, 6.893, -15.146], [-2.686, 7.443, -15.012], [-6.421, 8.141, -14.806], [0.606, 4.605, -14.832], [-2.925, 5.062, -14.744], [-6.67, 5.753, -14.591], [-8.591, 11.935, -14.675], [-5.983, 11.089, -14.582], [-1.713, 1.74, -13.926], [-4.622, 7.07, -13.77], [-0.903, 6.525, -13.765], [-8.55, 8.032, -13.49], [2.483, 3.834, -13.663], [-1.161, 4.136, -13.407], [-4.86, 4.705, -13.359], [-4.276, 9.892, -13.228], [-7.794, 10.298, -13.107], [-11.333, 8.519, -13.049], [0.574, 2.443, -13.208], [-10.051, 10.413, -13.398], [-2.592, 8.14, -12.654], [-3.229, 3.202, -12.477], [-6.23, 8.601, -12.42], [-2.884, 5.682, -12.312], [0.917, 5.106, -12.335], [-6.423, 6.14, -12.139], [-5.931, 11.08, -11.801], [-1.261, 1.98, -11.602], [-0.888, 6.669, -11.399], [-4.458, 7.284, -11.369], [-8.103, 7.485, -11.198], [1.88, 2.1, -11.324], [-10.95, 8.51, -10.052], [-2.307, 4.329, -10.205], [-6.548, 4.599, -10.148], [-6.364, 9.325, -9.975], [2.159, 4.358, -9.98], [-8.716, 8.742, -8.554], [-13.122, 8.679, -8.45], [-4.255, 8.74, -8.448], [-4.377, 4.353, -8.524], [-0.085, 4.389, -8.551], [-0.001, 2.189, -6.992], [-8.703, 6.583, -6.956], [-8.754, 10.874, -6.94], [-0.031, 6.554, -6.975], [-4.362, 6.535, -6.967], [-6.555, 10.925, -5.408], [-2.185, 6.555, -5.408], [-6.555, 6.555, -5.408], [2.185, 2.185, -5.408], [-2.185, 2.185, -5.408], [-10.925, 8.74, -3.863], [-6.555, 4.37, -3.863], [-6.555, 8.74, -3.863], [2.185, 4.37, -3.863], [-2.185, 4.37, -3.863], [-4.37, 8.74, -2.318], [0.0, 4.37, -2.318], [-4.37, 4.37, -2.318], [-8.74, 8.74, -2.318], [-8.74, 13.11, -2.318], [-8.74, 6.555, -0.772], [0.0, 6.555, -0.772], [-4.37, 6.555, -0.772], [-8.74, 10.925, -0.772], [0.0, 2.185, -0.772], [-2.185, 6.555, 0.772], [2.185, 2.185, 0.772], [-2.185, 2.185, 0.772], [-6.555, 6.555, 0.772], [-6.555, 10.925, 0.772], [-6.555, 4.37, 2.318], [2.185, 4.37, 2.318], [-2.185, 4.37, 2.318], [-6.555, 8.74, 2.318], [-10.925, 8.74, 2.318], [0.0, 4.37, 3.863], [-8.74, 8.74, 3.863], [-8.74, 13.11, 3.863], [-4.37, 4.37, 3.863], [-4.37, 8.74, 3.863], [0.0, 6.555, 5.408], [-8.74, 10.925, 5.408], [0.0, 2.185, 5.408], [-4.37, 6.555, 5.408], [-8.74, 6.555, 5.408], [2.159, 2.177, 6.946], [-6.543, 6.506, 6.962], [-6.558, 10.965, 6.929], [-2.164, 2.183, 6.998], [-2.188, 6.566, 6.914], [-6.583, 8.763, 8.428], [-2.131, 4.444, 8.476], [2.147, 4.306, 8.53], [-10.973, 8.75, 8.545], [-6.42, 4.312, 8.528], [-4.343, 8.758, 9.852], [-0.038, -0.026, 10.149], [-8.738, 8.839, 10.003], [0.017, 4.914, 10.129], [-4.215, 3.978, 10.161], [-1.179, 2.279, 11.144], [-8.493, 6.574, 11.378], [-4.362, 6.67, 11.564], [-8.837, 10.852, 11.851], [0.631, 6.644, 11.75], [-1.652, 6.52, 12.078], [-0.578, 4.325, 12.351], [-11.599, 9.562, 12.67], [1.677, 4.665, 12.77], [-6.606, 5.172, 12.808], [-3.138, 4.394, 12.861], [-6.134, 10.38, 12.968], [-4.315, 8.502, 13.614], [-1.865, 2.445, 13.59], [-0.826, 7.85, 13.801], [-10.504, 11.483, 13.882], [-8.163, 9.5, 13.937], [-8.321, 6.644, 14.051], [0.23, 3.059, 14.418], [-4.829, 6.03, 14.12], [-7.715, 11.911, 14.145], [-1.208, 5.28, 14.407], [-6.382, 7.854, 14.456], [3.658, 4.732, 14.606], [0.756, 6.305, 15.005], [-2.815, 6.926, 14.9], [-9.954, 8.286, 14.856], [-6.86, 4.882, 15.19], [-6.025, 10.091, 15.272], [-3.295, 4.273, 15.286], [-11.713, 9.775, 15.655], [-4.578, 7.923, 16.134], [-7.917, 8.494, 16.146], [-1.52, 1.964, 16.07], [-0.946, 7.289, 16.275], [2.05, 3.169, 16.352], [-7.882, 10.934, 16.306], [-4.997, 5.253, 16.489], [-8.462, 5.936, 16.482], [-1.359, 4.244, 16.557], [-10.094, 7.651, 17.159], [-6.479, 6.836, 17.376], [4.005, 4.194, 17.058], [0.703, 5.121, 17.104], [-2.932, 6.059, 17.284], [-5.995, 9.392, 17.771], [-2.611, 8.674, 17.809], [-9.673, 10.338, 17.692], [0.199, 2.518, 17.793], [-3.297, 3.377, 17.78], [-11.592, 9.258, 18.272], [-8.104, 8.599, 18.467], [-1.841, 1.583, 18.422], [-1.024, 6.93, 18.566], [-4.547, 7.61, 18.566], [-7.556, 11.266, 18.68], [-8.423, 6.254, 18.842], [2.15, 3.651, 18.735], [-1.324, 4.567, 18.847], [-4.888, 5.236, 18.866], [-10.01, 8.244, 19.704], [-6.498, 7.532, 19.864], [4.106, 4.876, 19.741], [0.631, 5.799, 19.772], [-2.928, 6.529, 19.856], [-5.929, 10.266, 20.093], [-6.828, 5.165, 20.164], [-9.411, 11.298, 20.041], [0.293, 3.422, 20.081], [-3.23, 4.184, 20.13], [-11.368, 10.272, 20.734], [-8.014, 9.446, 20.774], [-1.716, 2.454, 20.812], [-0.941, 7.716, 20.893], [-4.422, 8.478, 20.913], [-7.468, 11.968, 21.313], [-8.406, 6.759, 21.485], [2.169, 4.283, 21.363], [-1.276, 5.039, 21.412], [-4.919, 5.92, 21.447], [-9.907, 8.687, 22.024], [-6.371, 7.669, 22.217], [-0.093, 0.686, 22.104], [0.673, 6.133, 22.133], [-2.846, 6.775, 22.187], [-6.056, 10.019, 22.413], [-2.546, 9.122, 22.532], [-9.496, 11.047, 22.392], [0.218, 3.042, 22.395], [-3.381, 4.117, 22.495], [-11.357, 9.888, 23.446], [-8.018, 8.814, 23.324], [-1.736, 1.786, 23.35], [-0.971, 7.191, 23.466], [-4.509, 7.69, 23.574], [-7.642, 11.088, 23.759], [-8.585, 5.715, 23.832], [2.1, 3.521, 23.712], [-1.397, 4.145, 23.719], [-5.049, 5.133, 23.873], [-9.995, 7.662, 24.2], [-6.642, 6.754, 24.635], [4.194, 4.34, 24.461], [0.526, 5.303, 24.46], [-2.9, 5.9, 24.507], [-6.121, 9.258, 24.994], [-2.754, 8.534, 25.192], [-9.481, 10.614, 25.154], [0.254, 2.667, 24.964], [-3.448, 3.484, 25.037]]}, "structure_relaxed_in_r2scan": {"lattice_angstrom": [[4.37, 4.37, 0.0], [-13.11, 8.74, 0.0], [1.637, -0.632, 40.818]], "species": ["Ge", "Ge", "Ge", "Ge", "Ge", "Ni", "Ni", "Ni", "Ni", "Ni", "Ni", "Ni", "Ni", "Ni", "Ge", "Ge", "Ge", "Ge", "Ge", "Al", "Ni", "Ni", "Ni", "Ni", "Ni", "Ni", "Ni", "Ni", "Ni", "Al", "Al", "Al", "Al", "Al", "Sb", "Sb", "Sb", "Sb", "Sb", "Al", "Al", "Al", "Al", "Al", "Sb", "Sb", "Sb", "Sb", "Sb", "Al", "Al", "Al", "Al", "Al", "Sb", "Sb", "Sb", "Sb", "Sb", "Al", "Al", "Al", "Al", "Al", "Sb", "Sb", "Sb", "Sb", "Sb", "Al", "Al", "Al", "Al", "Al", "Sb", "Sb", "Sb", "Sb", "Sb", "Al", "Al", "Al", "Al", "Al", "Sb", "Sb", "Sb", "Sb", "Sb", "Al", "Al", "Al", "Al", "Al", "Sb", "Sb", "Sb", "Sb", "Sb", "Al", "Al", "Al", "Al", "Al", "Sb", "Sb", "Sb", "Sb", "Ni", "Al", "Ni", "Sb", "Al", "Al", "Al", "Al", "Ni", "Ni", "Ni", "Ni", "Ni", "Ni", "Al", "Ni", "Ni", "Ni", "Ge", "Ge", "Ge", "Ge", "Ge", "Ni", "Ni", "Ni", "Ni", "Ni", "Ni", "Ni", "Ni", "Ge", "Ge", "Ge", "Ge", "Ge", "Ni", "Ni", "Ni", "Ni", "Ni", "Ni", "Ni", "Ni", "Ni", "Ni", "Ge", "Ge", "Ge", "Ge", "Ge", "Ni", "Ni", "Ni", "Ni", "Ni", "Ni", "Ni", "Ni", "Ni", "Ni", "Ge", "Ge", "Ge", "Ge", "Ge", "Ni", "Ni", "Ni", "Ni", "Ni", "Ni", "Ni", "Ni", "Ni", "Ni", "Ge", "Ge", "Ge", "Ge", "Ge", "Ni", "Ni", "Ni", "Ni", "Ni", "Ni", "Ni", "Ni", "Ni", "Ni", "Ge", "Ge", "Ge", "Ge", "Ge", "Ni", "Ni", "Ni", "Ni", "Ni", "Ni", "Ni", "Ni", "Ni", "Ni"], "cartesian_positions_angstrom": [[0.171, 1.142, -15.15], [-9.915, 9.005, -15.249], [0.883, 6.896, -15.121], [-2.702, 7.449, -15.016], [-6.457, 8.147, -14.806], [0.579, 4.614, -14.83], [-2.934, 5.06, -14.718], [-6.653, 5.749, -14.575], [-8.594, 11.955, -14.678], [-5.986, 11.083, -14.556], [-1.739, 1.73, -13.92], [-4.633, 7.087, -13.755], [-0.948, 6.528, -13.749], [-8.553, 8.076, -13.484], [2.46, 3.828, -13.662], [-1.173, 4.119, -13.389], [-4.864, 4.698, -13.357], [-4.268, 9.935, -13.239], [-7.804, 10.325, -13.094], [-11.352, 8.536, -13.045], [0.558, 2.407, -13.219], [-10.046, 10.415, -13.401], [-2.623, 8.156, -12.651], [-3.256, 3.195, -12.48], [-6.213, 8.623, -12.419], [-2.913, 5.679, -12.265], [0.88, 5.092, -12.345], [-6.393, 6.145, -12.115], [-5.932, 11.102, -11.781], [-1.259, 1.974, -11.598], [-0.903, 6.675, -11.382], [-4.456, 7.292, -11.333], [-8.095, 7.482, -11.219], [1.866, 2.101, -11.341], [-10.901, 8.541, -10.028], [-2.29, 4.293, -10.21], [-6.516, 4.619, -10.142], [-6.364, 9.348, -9.968], [2.174, 4.342, -9.981], [-8.683, 8.75, -8.527], [-13.102, 8.68, -8.451], [-4.24, 8.715, -8.465], [-4.358, 4.333, -8.526], [-0.08, 4.399, -8.567], [-0.002, 2.197, -6.991], [-8.7, 6.563, -6.958], [-8.748, 10.886, -6.92], [-0.024, 6.544, -6.96], [-4.361, 6.52, -6.964], [-6.555, 10.925, -5.408], [-2.185, 6.555, -5.408], [-6.555, 6.555, -5.408], [2.185, 2.185, -5.408], [-2.185, 2.185, -5.408], [-10.925, 8.74, -3.863], [-6.555, 4.37, -3.863], [-6.555, 8.74, -3.863], [2.185, 4.37, -3.863], [-2.185, 4.37, -3.863], [-4.37, 8.74, -2.318], [0.0, 4.37, -2.318], [-4.37, 4.37, -2.318], [-8.74, 8.74, -2.318], [-8.74, 13.11, -2.318], [-8.74, 6.555, -0.772], [0.0, 6.555, -0.772], [-4.37, 6.555, -0.772], [-8.74, 10.925, -0.772], [0.0, 2.185, -0.772], [-2.185, 6.555, 0.772], [2.185, 2.185, 0.772], [-2.185, 2.185, 0.772], [-6.555, 6.555, 0.772], [-6.555, 10.925, 0.772], [-6.555, 4.37, 2.318], [2.185, 4.37, 2.318], [-2.185, 4.37, 2.318], [-6.555, 8.74, 2.318], [-10.925, 8.74, 2.318], [0.0, 4.37, 3.863], [-8.74, 8.74, 3.863], [-8.74, 13.11, 3.863], [-4.37, 4.37, 3.863], [-4.37, 8.74, 3.863], [0.0, 6.555, 5.408], [-8.74, 10.925, 5.408], [0.0, 2.185, 5.408], [-4.37, 6.555, 5.408], [-8.74, 6.555, 5.408], [2.158, 2.168, 6.952], [-6.547, 6.521, 6.964], [-6.563, 10.96, 6.94], [-2.164, 2.187, 7.005], [-2.189, 6.573, 6.907], [-6.601, 8.764, 8.435], [-2.146, 4.462, 8.479], [2.126, 4.301, 8.531], [-11.013, 8.746, 8.55], [-6.428, 4.319, 8.514], [-4.354, 8.743, 9.858], [-0.092, -0.003, 10.188], [-8.778, 8.829, 10.015], [0.004, 4.91, 10.159], [-4.23, 3.985, 10.164], [-1.25, 2.296, 11.142], [-8.506, 6.55, 11.355], [-4.359, 6.651, 11.573], [-8.792, 10.833, 11.863], [0.634, 6.661, 11.731], [-1.637, 6.519, 12.111], [-0.601, 4.31, 12.373], [-11.521, 9.485, 12.677], [1.666, 4.66, 12.792], [-6.602, 5.131, 12.796], [-3.116, 4.382, 12.867], [-6.134, 10.3, 12.948], [-4.339, 8.486, 13.616], [-1.879, 2.414, 13.594], [-0.794, 7.848, 13.807], [-10.45, 11.43, 13.865], [-8.192, 9.516, 13.988], [-8.306, 6.598, 14.015], [0.258, 2.992, 14.35], [-4.838, 6.02, 14.118], [-7.674, 11.891, 14.167], [-1.127, 5.276, 14.475], [-6.399, 7.853, 14.43], [3.675, 4.694, 14.579], [0.792, 6.358, 15.062], [-2.803, 6.899, 14.883], [-9.923, 8.234, 14.862], [-6.863, 4.857, 15.19], [-6.002, 10.085, 15.273], [-3.284, 4.325, 15.287], [-11.699, 9.765, 15.645], [-4.582, 7.906, 16.128], [-7.892, 8.475, 16.161], [-1.461, 1.909, 16.067], [-0.952, 7.308, 16.278], [2.027, 3.168, 16.349], [-7.882, 10.891, 16.32], [-5.004, 5.261, 16.486], [-8.456, 5.924, 16.49], [-1.354, 4.192, 16.564], [-10.084, 7.653, 17.146], [-6.481, 6.819, 17.396], [4.022, 4.144, 17.018], [0.689, 5.113, 17.084], [-2.926, 6.035, 17.261], [-5.982, 9.383, 17.81], [-2.621, 8.668, 17.835], [-9.677, 10.345, 17.733], [0.192, 2.546, 17.835], [-3.285, 3.369, 17.824], [-11.6, 9.249, 18.246], [-8.106, 8.586, 18.467], [-1.843, 1.562, 18.402], [-1.031, 6.938, 18.552], [-4.557, 7.597, 18.555], [-7.545, 11.245, 18.689], [-8.424, 6.245, 18.861], [2.165, 3.636, 18.741], [-1.328, 4.58, 18.851], [-4.895, 5.232, 18.874], [-10.012, 8.271, 19.695], [-6.499, 7.547, 19.874], [4.115, 4.904, 19.723], [0.632, 5.838, 19.758], [-2.926, 6.559, 19.85], [-5.916, 10.308, 20.121], [-6.821, 5.191, 20.176], [-9.38, 11.348, 20.062], [0.307, 3.478, 20.088], [-3.223, 4.225, 20.138], [-11.354, 10.323, 20.661], [-8.011, 9.484, 20.728], [-1.706, 2.488, 20.738], [-0.941, 7.751, 20.852], [-4.424, 8.509, 20.872], [-7.452, 12.0, 21.365], [-8.408, 6.796, 21.552], [2.17, 4.326, 21.388], [-1.266, 5.083, 21.457], [-4.915, 5.933, 21.489], [-9.894, 8.75, 21.992], [-6.355, 7.686, 22.219], [-0.081, 0.735, 22.066], [0.698, 6.17, 22.112], [-2.844, 6.813, 22.175], [-6.052, 10.019, 22.427], [-2.55, 9.154, 22.54], [-9.492, 11.103, 22.412], [0.217, 3.079, 22.388], [-3.376, 4.14, 22.497], [-11.364, 9.906, 23.415], [-8.022, 8.812, 23.305], [-1.73, 1.787, 23.334], [-0.971, 7.163, 23.449], [-4.5, 7.678, 23.568], [-7.638, 11.069, 23.768], [-8.608, 5.694, 23.859], [2.082, 3.528, 23.714], [-1.401, 4.141, 23.731], [-5.054, 5.105, 23.88], [-10.011, 7.693, 24.15], [-6.649, 6.739, 24.576], [4.199, 4.331, 24.401], [0.531, 5.296, 24.426], [-2.907, 5.892, 24.499], [-6.135, 9.232, 25.009], [-2.744, 8.507, 25.219], [-9.472, 10.59, 25.146], [0.255, 2.646, 24.977], [-3.428, 3.449, 25.025]]}}], "notes_on_the_results": {"notes": ["in 2 of its 4 cells the two crystals have mixed, so the interface isn't abrupt: the barrier there is that of the mixed layer found, and not of the contact's own crystal and face, and the interface energy includes the heat of that reaction, as far as this thin cell and short search let it go", "the search could add or remove atoms at the chemical potentials given, as if from a reservoir, and the interface energy includes what that gained; had the two crystals been their only source, with pure elements left over, the same cells would give 1.10 J/m², or less if those elements reacted in turn"]}, "run_times": ["structure search with the learned potential PET-MAD, 4 runs (214 to 260 atoms): 1,238 to 2,223 s each on 16 vCPUs (AMD EPYC).", "r²SCAN relaxation in our DFT code, 4 runs (214 to 260 atoms): 279 to 405 s each on 60 vCPUs (AMD EPYC, Intel Xeon).", "r²SCAN single point in our DFT code (260 atoms): 1,961 s on 60 vCPUs (Intel Xeon).", "r²SCAN single point in our DFT code, 3 runs (214 to 259 atoms): 266 to 526 s each on 60 vCPUs (AMD EPYC, Intel Xeon)."]}